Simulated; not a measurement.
{"material": "Ti in hcp Co at 600 K", "family": "solutes at the grain boundaries of liners, plugs and other chip metals", "design": {"metal": "hcp Co", "solute": "Ti", "kelvin": 600}, "subject": "A solute's segregation to high-angle grain boundaries of a metal", "method": "The DFT code: r²SCAN with PAW at 420 eV and Gaussian smearing of 0.2 eV, extrapolated to none, with spin where the host is Co, and a starting spin on solutes that may keep one. One solute lies in a crystal of 96 to 128 atoms, or at one of three high-angle boundaries in a periodic bicrystal of 80 to 112. The learned potential PET-OMat (or PET-MAD, for Ti, and for O and F in Co, Mo and W) picks up to four sites at each, and DFT relaxes them. The boundaries' widths, the harmonic vibrations and the thermal expansion come from such a potential. White and Coghlan's isotherm combines the sites. Each energy is corrected, from DFT's stress, for the strain that the cell would release if the grain could swell or the boundary widen. The boundary's stiffness is the potential's.", "check_against_measurements": {"summary": "No usable free energy of one solute was found measured in any of these metals, so the checks are on others. On fourteen pairs in Cu, Ni, Al, Pt and Nb, the change between two solutes was 0.28 eV off, against 0.46 for predicting no change, and on ten in Fe it was 0.55 against 0.35, mostly since P and S were 1.1 and 0.7 eV too strong, with nearly every large change in the right direction. The measured values were about 0.6 of ours, so the error grows with the strength. Four pairs in hcp metals were checked, which is too few for a verdict. Ca and Y in Mg (−0.37 and −0.25 eV) were near the −0.32 and −0.27 that we derived from single boundaries' profiles (Mouhib 2024, whose own value from the peak is about −0.16, and Robson 2016). Co and Cr in Zr were too strong by 1.2 and 0.5 eV, against tracer diffusion's −0.07 and 0 (Corvalán Moya 2007), and the cause is unchecked. In an as-grown Ru film, which needn't be at equilibrium, one impurity that segregates in our calculation wasn't enriched at the boundaries (Wang and co-workers). Nothing checks the deepest site or the added volume, and the clean boundaries' energies, which the reports print, failed a check against hot metals, by threefold in W and Mo.", "properties": {"free energy of segregation to the boundaries": {"bar": "unchecked", "least_change_taken_as_resolved": "0.7 eV"}}, "failed": {"a clean boundary's energy": "an error in a change of 0.60 in the logarithm, against a bar of 0.30 and 0.50 for predicting no change"}}, "limits": "Three ordered boundaries stand for a polycrystal's. The sites fill independently, so solutes neither attract nor repel one another, beyond their own images 5 to 10 Å away. Whether the solute would dissolve or precipitate isn't tested. A site is set aside if the boundary rebuilds around it and stays so without the solute. In the small cell one grain can slide about 1 Å towards a solute. Such sites are kept, and their number is rough. A solute with no preference comes out near −0.05 eV, since the sites that are counted can make several monolayers. The boundaries in Ti, hcp Co and Au include twins or other boundaries of low energy, since some that are more general rebuild in the potential. r²SCAN in the DFT code gives hcp Co a fault of −75 mJ/m², against a measured 27 (Korner 1983), and magnetises Pd, which is held nonmagnetic here. The causes are unchecked. A solute with spin starts from one state in each cell, and no lower one is sought. In test cells of non-magnetic metals, of which only Cu's had a grain boundary, other starts lowered none by more than 0.13 eV, except Co in Au (0.7 eV). At the twist boundaries of Ti and hcp Co, the k-mesh lacks some of the cell's symmetry along its long axis, which the DFT code may warn of. The effect wasn't measured.", "values": [{"property": "volume that one dissolved atom adds", "value": 4.469, "unit": "Å³"}, {"property": "free energy of segregation to the boundaries", "value": -0.354, "unit": "eV"}, {"property": "segregation energy at the deepest site that was calculated", "value": -0.365, "unit": "eV"}], "free_energy_of_segregation_eV_by_kelvin": {"400": -0.353, "500": -0.353, "600": -0.354, "700": -0.356, "800": -0.36, "900": -0.365}, "report": "Co is hcp here, with a = 2.471 Å, c = 4.017 Å and a bulk modulus of 233 GPa, and is ferromagnetic, with 1.88 µB an atom.\nIn the grain, Ti (in place of one Co, 12 neighbours at 2.52–2.53 Å and the next at 3.46, -0.8 µB) changes the volume by +4.47 Å³, or +42% of one Co atom's. The learned potential PET-OMat relaxed that cell, and r²SCAN relaxed it further.\nThe energy to move one Ti from the grain to each site, without vibrations, so that a negative one attracts it. The learned potential PET-OMat picked and first relaxed these sites, and r²SCAN in the DFT code relaxed them further wherever its forces asked for that. A site's number names a place in that clean boundary, and is the same for every solute in this metal. Its count can take in other sites that are nearly alike.\n  (11-22) twin, clean 0.46 J/m² at 0 K:\n    -0.36 eV, counted as 19.8 sites/nm² (in place of one Co, 0.5 Å from site 1, with like sites only 2.31 Å apart, 10 neighbours at 2.39–2.62 Å and the next at 2.90, -0.7 µB)\n    -0.25 eV, counted as 9.9 sites/nm² (in place of one Co, 0.1 Å from site 3, with like sites only 2.48 Å apart, 12 neighbours at 2.50–2.65 Å and the next at 3.32, -0.8 µB)\n    -0.03 eV, counted as 29.7 sites/nm² (in place of one Co, 0.0 Å from site 5, with like sites only 2.46 Å apart, 12 neighbours at 2.50–2.57 Å and the next at 3.41, -0.8 µB)\n    Sites set aside, since the metal stayed rebuilt in the potential once the solute was gone: 1.\n  (10-13) twin, clean 0.31 J/m² at 0 K:\n    -0.35 eV, counted as 5.3 sites/nm² (in place of one Co, 0.1 Å from site 4, with like sites only 2.47 Å apart, 12 neighbours at 2.49–2.65 Å and the next at 3.39, -0.8 µB)\n    -0.14 eV, counted as 16.0 sites/nm² (in place of one Co, 0.0 Å from site 7, with like sites only 2.45 Å apart, 12 neighbours at 2.46–2.61 Å and the next at 3.39, -0.7 µB)\n    -0.09 eV, counted as 10.7 sites/nm² (in place of one Co, 0.1 Å from site 1, with like sites only 2.33 Å apart, 11 neighbours at 2.39–2.59 Å and the next at 3.30, -0.7 µB)\n  Σ7(0001) twist, clean 0.39 J/m² at 0 K:\n    -0.24 eV, counted as 16.2 sites/nm² (in place of one Co, 0.5 Å from site 1, with like sites only 2.26 Å apart, 16 neighbours at 2.27–3.05 Å and the next at 3.60, -0.7 µB)\n    +0.05 eV, counted as 27.0 sites/nm² (in place of one Co, 0.1 Å from site 3, 12 neighbours at 2.45–2.60 Å and the next at 3.37, -0.7 µB)\n    +0.11 eV, counted as 32.4 sites/nm² (in place of one Co, 0.0 Å from site 6, with like sites only 2.42 Å apart, 12 neighbours at 2.49–2.57 Å and the next at 3.42, -0.8 µB)\n    Sites set aside, since the metal stayed rebuilt in the potential once the solute was gone: 1.\nTo the three boundaries together, at 600 K and a quarter of a monolayer, the free energy of segregation is -0.35 eV. It would be -0.31 without the vibrations and thermal expansion, which are the learned potential's, on the structures that it relaxed.\nThe isotherm gives every solute a lone atom's energy, even on neighbouring sites. If only every second one could fill where like sites are marked as close, and no site but those listed, the free energy would be -0.28 eV.", "cells": [{"cell": "clean grain", "dft_version": "0.2.0", "k_mesh": [7, 7, 5], "energy_eV": -492626.2541884353, "stress_GPa": [[-0.0817, 0.0, -0.0], [0.0, -0.0817, -0.0], [-0.0, -0.0, -0.3744]], "total_site_moment_bohr_magnetons": 180.86, "start_made_by": "the ideal lattice", "start_angstrom": {"symbols": ["Co", "Co", "Co", "Co", "Co", "Co", "Co", "Co", "Co", "Co", "Co", "Co", "Co", "Co", "Co", "Co", "Co", "Co", "Co", "Co", "Co", "Co", "Co", "Co", "Co", "Co", "Co", "Co", "Co", "Co", "Co", "Co", "Co", "Co", "Co", "Co", "Co", "Co", "Co", "Co", "Co", "Co", "Co", "Co", "Co", "Co", "Co", "Co", "Co", "Co", "Co", "Co", "Co", "Co", "Co", "Co", "Co", "Co", "Co", "Co", "Co", "Co", "Co", "Co", "Co", "Co", "Co", "Co", "Co", "Co", "Co", "Co", "Co", "Co", "Co", "Co", "Co", "Co", "Co", "Co", "Co", "Co", "Co", "Co", "Co", "Co", "Co", "Co", "Co", "Co", "Co", "Co", "Co", "Co", "Co", "Co"], "cell": [[9.8848, 0.0, 0.0], [-4.9424, 8.560488, 0.0], [0.0, 0.0, 12.0507]], "positions": [[0.0, 0.0, 0.0], [0.0, 1.426748, 2.00845], [0.0, 0.0, 4.0169], [0.0, 1.426748, 6.02535], [0.0, 0.0, 8.0338], [0.0, 1.426748, 10.04225], [-1.2356, 2.140122, 0.0], [-1.2356, 3.56687, 2.00845], [-1.2356, 2.140122, 4.0169], [-1.2356, 3.56687, 6.02535], [-1.2356, 2.140122, 8.0338], [-1.2356, 3.56687, 10.04225], [-2.4712, 4.280244, 0.0], [-2.4712, 5.706992, 2.00845], [-2.4712, 4.280244, 4.0169], [-2.4712, 5.706992, 6.02535], [-2.4712, 4.280244, 8.0338], [-2.4712, 5.706992, 10.04225], [-3.7068, 6.420366, 0.0], [-3.7068, 7.847114, 2.00845], [-3.7068, 6.420366, 4.0169], [-3.7068, 7.847114, 6.02535], [-3.7068, 6.420366, 8.0338], [-3.7068, 7.847114, 10.04225], [2.4712, 0.0, 0.0], [2.4712, 1.426748, 2.00845], [2.4712, 0.0, 4.0169], [2.4712, 1.426748, 6.02535], [2.4712, 0.0, 8.0338], [2.4712, 1.426748, 10.04225], [1.2356, 2.140122, 0.0], [1.2356, 3.56687, 2.00845], [1.2356, 2.140122, 4.0169], [1.2356, 3.56687, 6.02535], [1.2356, 2.140122, 8.0338], [1.2356, 3.56687, 10.04225], [0.0, 4.280244, 0.0], [0.0, 5.706992, 2.00845], [0.0, 4.280244, 4.0169], [0.0, 5.706992, 6.02535], [0.0, 4.280244, 8.0338], [0.0, 5.706992, 10.04225], [-1.2356, 6.420366, 0.0], [-1.2356, 7.847114, 2.00845], [-1.2356, 6.420366, 4.0169], [-1.2356, 7.847114, 6.02535], [-1.2356, 6.420366, 8.0338], [-1.2356, 7.847114, 10.04225], [4.9424, 0.0, 0.0], [4.9424, 1.426748, 2.00845], [4.9424, 0.0, 4.0169], [4.9424, 1.426748, 6.02535], [4.9424, 0.0, 8.0338], [4.9424, 1.426748, 10.04225], [3.7068, 2.140122, 0.0], [3.7068, 3.56687, 2.00845], [3.7068, 2.140122, 4.0169], [3.7068, 3.56687, 6.02535], [3.7068, 2.140122, 8.0338], [3.7068, 3.56687, 10.04225], [2.4712, 4.280244, 0.0], [2.4712, 5.706992, 2.00845], [2.4712, 4.280244, 4.0169], [2.4712, 5.706992, 6.02535], [2.4712, 4.280244, 8.0338], [2.4712, 5.706992, 10.04225], [1.2356, 6.420366, 0.0], [1.2356, 7.847114, 2.00845], [1.2356, 6.420366, 4.0169], [1.2356, 7.847114, 6.02535], [1.2356, 6.420366, 8.0338], [1.2356, 7.847114, 10.04225], [7.4136, 0.0, 0.0], [7.4136, 1.426748, 2.00845], [7.4136, 0.0, 4.0169], [7.4136, 1.426748, 6.02535], [7.4136, 0.0, 8.0338], [7.4136, 1.426748, 10.04225], [6.178, 2.140122, 0.0], [6.178, 3.56687, 2.00845], [6.178, 2.140122, 4.0169], [6.178, 3.56687, 6.02535], [6.178, 2.140122, 8.0338], [6.178, 3.56687, 10.04225], [4.9424, 4.280244, 0.0], [4.9424, 5.706992, 2.00845], [4.9424, 4.280244, 4.0169], [4.9424, 5.706992, 6.02535], [4.9424, 4.280244, 8.0338], [4.9424, 5.706992, 10.04225], [3.7068, 6.420366, 0.0], [3.7068, 7.847114, 2.00845], [3.7068, 6.420366, 4.0169], [3.7068, 7.847114, 6.02535], [3.7068, 6.420366, 8.0338], [3.7068, 7.847114, 10.04225]]}, "relaxed_by_dft_angstrom": {"symbols": ["Co", "Co", "Co", "Co", "Co", "Co", "Co", "Co", "Co", "Co", "Co", "Co", "Co", "Co", "Co", "Co", "Co", "Co", "Co", "Co", "Co", "Co", "Co", "Co", "Co", "Co", "Co", "Co", "Co", "Co", "Co", "Co", "Co", "Co", "Co", "Co", "Co", "Co", "Co", "Co", "Co", "Co", "Co", "Co", "Co", "Co", "Co", "Co", "Co", "Co", "Co", "Co", "Co", "Co", "Co", "Co", "Co", "Co", "Co", "Co", "Co", "Co", "Co", "Co", "Co", "Co", "Co", "Co", "Co", "Co", "Co", "Co", "Co", "Co", "Co", "Co", "Co", "Co", "Co", "Co", "Co", "Co", "Co", "Co", "Co", "Co", "Co", "Co", "Co", "Co", "Co", "Co", "Co", "Co", "Co", "Co"], "cell": [[9.8848, 0.0, 0.0], [-4.9424, 8.560488, 0.0], [0.0, 0.0, 12.0507]], "positions": [[-0.0, 0.0, -0.0], [-0.0, 1.426748, 2.00845], [-0.0, 0.0, 4.0169], [-0.0, 1.426748, 6.02535], [-0.0, 0.0, 8.0338], [-0.0, 1.426748, 10.04225], [-1.2356, 2.140122, -0.0], [-1.2356, 3.56687, 2.00845], [-1.2356, 2.140122, 4.0169], [-1.2356, 3.56687, 6.02535], [-1.2356, 2.140122, 8.0338], [-1.2356, 3.56687, 10.04225], [-2.4712, 4.280244, -0.0], [-2.4712, 5.706992, 2.00845], [-2.4712, 4.280244, 4.0169], [-2.4712, 5.706992, 6.02535], [-2.4712, 4.280244, 8.0338], [-2.4712, 5.706992, 10.04225], [-3.7068, 6.420366, -0.0], [-3.7068, 7.847114, 2.00845], [-3.7068, 6.420366, 4.0169], [-3.7068, 7.847114, 6.02535], [-3.7068, 6.420366, 8.0338], [-3.7068, 7.847114, 10.04225], [2.4712, 0.0, -0.0], [2.4712, 1.426748, 2.00845], [2.4712, 0.0, 4.0169], [2.4712, 1.426748, 6.02535], [2.4712, 0.0, 8.0338], [2.4712, 1.426748, 10.04225], [1.2356, 2.140122, -0.0], [1.2356, 3.56687, 2.00845], [1.2356, 2.140122, 4.0169], [1.2356, 3.56687, 6.02535], [1.2356, 2.140122, 8.0338], [1.2356, 3.56687, 10.04225], [-0.0, 4.280244, -0.0], [-0.0, 5.706992, 2.00845], [-0.0, 4.280244, 4.0169], [-0.0, 5.706992, 6.02535], [-0.0, 4.280244, 8.0338], [-0.0, 5.706992, 10.04225], [-1.2356, 6.420366, -0.0], [-1.2356, 7.847114, 2.00845], [-1.2356, 6.420366, 4.0169], [-1.2356, 7.847114, 6.02535], [-1.2356, 6.420366, 8.0338], [-1.2356, 7.847114, 10.04225], [4.9424, 0.0, -0.0], [4.9424, 1.426748, 2.00845], [4.9424, 0.0, 4.0169], [4.9424, 1.426748, 6.02535], [4.9424, 0.0, 8.0338], [4.9424, 1.426748, 10.04225], [3.7068, 2.140122, -0.0], [3.7068, 3.56687, 2.00845], [3.7068, 2.140122, 4.0169], [3.7068, 3.56687, 6.02535], [3.7068, 2.140122, 8.0338], [3.7068, 3.56687, 10.04225], [2.4712, 4.280244, -0.0], [2.4712, 5.706992, 2.00845], [2.4712, 4.280244, 4.0169], [2.4712, 5.706992, 6.02535], [2.4712, 4.280244, 8.0338], [2.4712, 5.706992, 10.04225], [1.2356, 6.420366, -0.0], [1.2356, 7.847114, 2.00845], [1.2356, 6.420366, 4.0169], [1.2356, 7.847114, 6.02535], [1.2356, 6.420366, 8.0338], [1.2356, 7.847114, 10.04225], [7.4136, 0.0, -0.0], [7.4136, 1.426748, 2.00845], [7.4136, 0.0, 4.0169], [7.4136, 1.426748, 6.02535], [7.4136, 0.0, 8.0338], [7.4136, 1.426748, 10.04225], [6.178, 2.140122, -0.0], [6.178, 3.56687, 2.00845], [6.178, 2.140122, 4.0169], [6.178, 3.56687, 6.02535], [6.178, 2.140122, 8.0338], [6.178, 3.56687, 10.04225], [4.9424, 4.280244, -0.0], [4.9424, 5.706992, 2.00845], [4.9424, 4.280244, 4.0169], [4.9424, 5.706992, 6.02535], [4.9424, 4.280244, 8.0338], [4.9424, 5.706992, 10.04225], [3.7068, 6.420366, -0.0], [3.7068, 7.847114, 2.00845], [3.7068, 6.420366, 4.0169], [3.7068, 7.847114, 6.02535], [3.7068, 6.420366, 8.0338], [3.7068, 7.847114, 10.04225]]}}, {"cell": "grain with one Ti", "site": "in place of one Co, 12 neighbours at 2.52–2.53 Å and the next at 3.46, -0.8 µB", "energy_from_the_grain_eV": 0.0, "dft_version": "0.2.0", "k_mesh": [7, 7, 5], "energy_eV": -489999.33237596165, "stress_GPa": [[-1.0435, -0.0, -0.0], [-0.0, -1.0435, -0.0], [-0.0, -0.0, -1.509]], "total_site_moment_bohr_magnetons": 176.86, "start_made_by": "relaxation in the learned potential PET-OMat", "start_angstrom": {"symbols": ["Ti", "Co", "Co", "Co", "Co", "Co", "Co", "Co", "Co", "Co", "Co", "Co", "Co", "Co", "Co", "Co", "Co", "Co", "Co", "Co", "Co", "Co", "Co", "Co", "Co", "Co", "Co", "Co", "Co", "Co", "Co", "Co", "Co", "Co", "Co", "Co", "Co", "Co", "Co", "Co", "Co", "Co", "Co", "Co", "Co", "Co", "Co", "Co", "Co", "Co", "Co", "Co", "Co", "Co", "Co", "Co", "Co", "Co", "Co", "Co", "Co", "Co", "Co", "Co", "Co", "Co", "Co", "Co", "Co", "Co", "Co", "Co", "Co", "Co", "Co", "Co", "Co", "Co", "Co", "Co", "Co", "Co", "Co", "Co", "Co", "Co", "Co", "Co", "Co", "Co", "Co", "Co", "Co", "Co", "Co", "Co"], "cell": [[9.8848, 0.0, 0.0], [-4.9424, 8.560488, 0.0], [0.0, 0.0, 12.0507]], "positions": [[0.000944, 0.003896, 0.004883], [0.000944, 1.459973, 2.062357], [0.000944, 0.003896, 4.019825], [0.000944, 1.430543, 6.030233], [0.000944, 0.003896, 8.040642], [0.000944, 1.459973, 9.99811], [-1.252421, 2.184043, 0.004883], [-1.235104, 3.575814, 2.020909], [-1.241455, 2.146372, 4.032817], [-1.234223, 3.573155, 6.030233], [-1.241455, 2.146372, 8.027649], [-1.235104, 3.575814, 10.039557], [-2.466916, 4.286069, 0.004883], [-2.466109, 5.707976, 2.020909], [-2.471424, 4.283466, 4.024882], [-2.467971, 5.710069, 6.030233], [-2.471424, 4.283466, 8.035584], [-2.466109, 5.707976, 10.039557], [-3.680076, 6.388865, 0.004883], [-3.680457, 7.836346, 2.062357], [-3.707217, 6.417197, 4.032817], [-3.705943, 7.851061, 6.030233], [-3.707217, 6.417197, 8.027649], [-3.680457, 7.836346, 9.99811], [2.515689, -0.000731, 0.004883], [2.459329, 1.423246, 1.998712], [2.477582, 0.008608, 4.032817], [2.475141, 1.432375, 6.030233], [2.477582, 0.008608, 8.027649], [2.459329, 1.423246, 10.061754], [1.254309, 2.184043, 0.004883], [1.236993, 3.575814, 2.020909], [1.243343, 2.146372, 4.032817], [1.236112, 3.573155, 6.030233], [1.243343, 2.146372, 8.027649], [1.236993, 3.575814, 10.039557], [0.000944, 4.28742, 0.004883], [0.000944, 5.710888, 2.015532], [0.000944, 4.284365, 4.023967], [0.000944, 5.710888, 6.030233], [0.000944, 4.284365, 8.0365], [0.000944, 5.710888, 10.044934], [-1.231816, 6.422623, 0.004883], [-1.23006, 7.848875, 2.020909], [-1.234461, 6.42415, 4.023967], [-1.232804, 7.849442, 6.030233], [-1.234461, 6.42415, 8.0365], [-1.23006, 7.848875, 10.039557], [4.943344, 4e-05, 0.004883], [4.943344, 1.4293, 2.013222], [4.943344, 0.005245, 4.024882], [4.943344, 1.432497, 6.030233], [4.943344, 0.005245, 8.035584], [4.943344, 1.4293, 10.047244], [3.711191, 2.146008, 0.004883], [3.70658, 3.571439, 2.013222], [3.707566, 2.143916, 4.016268], [3.709349, 3.56984, 6.030233], [3.707566, 2.143916, 8.044198], [3.70658, 3.571439, 10.047244], [2.468804, 4.286069, 0.004883], [2.467997, 5.707976, 2.020909], [2.473312, 4.283466, 4.024882], [2.469859, 5.710069, 6.030233], [2.473312, 4.283466, 8.035584], [2.467997, 5.707976, 10.039557], [1.233704, 6.422623, 0.004883], [1.231948, 7.848875, 2.020909], [1.23635, 6.42415, 4.023967], [1.234692, 7.849442, 6.030233], [1.23635, 6.42415, 8.0365], [1.231948, 7.848875, 10.039557], [7.370999, -0.000731, 0.004883], [7.427359, 1.423246, 1.998712], [7.409106, 0.008608, 4.032817], [7.411547, 1.432375, 6.030233], [7.409106, 0.008608, 8.027649], [7.427359, 1.423246, 10.061754], [6.175497, 2.146008, 0.004883], [6.180108, 3.571439, 2.013222], [6.179122, 2.143916, 4.016268], [6.17734, 3.56984, 6.030233], [6.179122, 2.143916, 8.044198], [6.180108, 3.571439, 10.047244], [4.943344, 4.28016, 0.004883], [4.943344, 5.725686, 1.998712], [4.943344, 4.284346, 4.016268], [4.943344, 5.707427, 6.030233], [4.943344, 4.284346, 8.044198], [4.943344, 5.725686, 10.061754], [3.681965, 6.388865, 0.004883], [3.682345, 7.836346, 2.062357], [3.709105, 6.417197, 4.032817], [3.707832, 7.851061, 6.030233], [3.709105, 6.417197, 8.027649], [3.682345, 7.836346, 9.99811]]}, "relaxed_by_dft_angstrom": {"symbols": ["Ti", "Co", "Co", "Co", "Co", "Co", "Co", "Co", "Co", "Co", "Co", "Co", "Co", "Co", "Co", "Co", "Co", "Co", "Co", "Co", "Co", "Co", "Co", "Co", "Co", "Co", "Co", "Co", "Co", "Co", "Co", "Co", "Co", "Co", "Co", "Co", "Co", "Co", "Co", "Co", "Co", "Co", "Co", "Co", "Co", "Co", "Co", "Co", "Co", "Co", "Co", "Co", "Co", "Co", "Co", "Co", "Co", "Co", "Co", "Co", "Co", "Co", "Co", "Co", "Co", "Co", "Co", "Co", "Co", "Co", "Co", "Co", "Co", "Co", "Co", "Co", "Co", "Co", "Co", "Co", "Co", "Co", "Co", "Co", "Co", "Co", "Co", "Co", "Co", "Co", "Co", "Co", "Co", "Co", "Co", "Co"], "cell": [[9.8848, 0.0, 0.0], [-4.9424, 8.560488, 0.0], [0.0, 0.0, 12.0507]], "positions": [[0.000944, 0.003896, 0.004883], [0.000944, 1.462392, 2.078043], [0.000944, 0.003896, 4.01726], [0.000944, 1.433715, 6.030233], [0.000944, 0.003896, 8.043206], [0.000944, 1.462392, 9.982423], [-1.253321, 2.192848, 0.004883], [-1.235937, 3.57824, 2.018982], [-1.243069, 2.148133, 4.03562], [-1.232684, 3.57437, 6.030233], [-1.243069, 2.148133, 8.024846], [-1.235937, 3.57824, 10.041484], [-2.46748, 4.285743, 0.004883], [-2.464424, 5.706042, 2.018982], [-2.471704, 4.283304, 4.028908], [-2.466149, 5.710794, 6.030233], [-2.471704, 4.283304, 8.031558], [-2.464424, 5.706042, 10.041484], [-3.672901, 6.383683, 0.004883], [-3.678362, 7.835137, 2.078043], [-3.706499, 6.41492, 4.03562], [-3.703197, 7.849475, 6.030233], [-3.706499, 6.41492, 8.024846], [-3.678362, 7.835137, 9.982423], [2.523764, -0.004354, 0.004883], [2.453454, 1.419853, 1.991173], [2.479913, 0.009125, 4.03562], [2.475448, 1.432552, 6.030233], [2.479913, 0.009125, 8.024846], [2.453454, 1.419853, 10.069293], [1.255209, 2.192848, 0.004883], [1.237825, 3.57824, 2.018982], [1.244957, 2.148133, 4.03562], [1.234572, 3.57437, 6.030233], [1.244957, 2.148133, 8.024846], [1.237825, 3.57824, 10.041484], [0.000944, 4.296776, 0.004883], [0.000944, 5.710888, 2.024229], [0.000944, 4.28263, 4.026083], [0.000944, 5.710888, 6.030233], [0.000944, 4.28263, 8.034384], [0.000944, 5.710888, 10.036237], [-1.223713, 6.417945, 0.004883], [-1.227543, 7.848383, 2.018982], [-1.235964, 6.425018, 4.026083], [-1.232521, 7.847501, 6.030233], [-1.235964, 6.425018, 8.034384], [-1.227543, 7.848383, 10.041484], [4.943344, 0.000691, 0.004883], [4.943344, 1.430006, 2.015597], [4.943344, 0.005569, 4.028908], [4.943344, 1.432249, 6.030233], [4.943344, 0.005569, 8.031558], [4.943344, 1.430006, 10.044869], [3.713922, 2.147585, 0.004883], [3.707192, 3.571085, 2.015597], [3.708565, 2.144492, 4.012686], [3.709134, 3.569964, 6.030233], [3.708565, 2.144492, 8.04778], [3.707192, 3.571085, 10.044869], [2.469368, 4.285743, 0.004883], [2.466312, 5.706042, 2.018982], [2.473593, 4.283304, 4.028908], [2.468038, 5.710794, 6.030233], [2.473593, 4.283304, 8.031558], [2.466312, 5.706042, 10.041484], [1.225601, 6.417945, 0.004883], [1.229431, 7.848383, 2.018982], [1.237852, 6.425018, 4.026083], [1.234409, 7.847501, 6.030233], [1.237852, 6.425018, 8.034384], [1.229431, 7.848383, 10.041484], [7.362924, -0.004354, 0.004883], [7.433235, 1.419853, 1.991173], [7.406775, 0.009125, 4.03562], [7.41124, 1.432552, 6.030233], [7.406775, 0.009125, 8.024846], [7.433235, 1.419853, 10.069293], [6.172766, 2.147585, 0.004883], [6.179497, 3.571085, 2.015597], [6.178123, 2.144492, 4.012686], [6.177554, 3.569964, 6.030233], [6.178123, 2.144492, 8.04778], [6.179497, 3.571085, 10.044869], [4.943344, 4.277007, 0.004883], [4.943344, 5.73247, 1.991173], [4.943344, 4.283193, 4.012686], [4.943344, 5.707073, 6.030233], [4.943344, 4.283193, 8.04778], [4.943344, 5.73247, 10.069293], [3.674789, 6.383683, 0.004883], [3.68025, 7.835137, 2.078043], [3.708387, 6.41492, 4.03562], [3.705085, 7.849475, 6.030233], [3.708387, 6.41492, 8.024846], [3.68025, 7.835137, 9.982423]]}}, {"cell": "clean (11-22) twin boundary", "dft_version": "0.2.0", "k_mesh": [5, 5, 2], "energy_eV": -410519.5424346271, "stress_GPa": [[1.3604, -0.0, -0.0], [-0.0, 0.4799, -0.1752], [-0.0, -0.1752, 0.0908]], "total_site_moment_bohr_magnetons": 152.52, "start_made_by": "relaxation in the learned potential PET-OMat", "start_angstrom": {"symbols": ["Co", "Co", "Co", "Co", "Co", "Co", "Co", "Co", "Co", "Co", "Co", "Co", "Co", "Co", "Co", "Co", "Co", "Co", "Co", "Co", "Co", "Co", "Co", "Co", "Co", "Co", "Co", "Co", "Co", "Co", "Co", "Co", "Co", "Co", "Co", "Co", "Co", "Co", "Co", "Co", "Co", "Co", "Co", "Co", "Co", "Co", "Co", "Co", "Co", "Co", "Co", "Co", "Co", "Co", "Co", "Co", "Co", "Co", "Co", "Co", "Co", "Co", "Co", "Co", "Co", "Co", "Co", "Co", "Co", "Co", "Co", "Co", "Co", "Co", "Co", "Co", "Co", "Co", "Co", "Co"], "cell": [[4.280244, 4.716176, -0.0], [-4.280244, 4.716176, -0.0], [0.0, 0.786029, 21.322806]], "positions": [[0.723944, 2.575243, 16.57412], [1.429356, 4.933331, 16.57412], [-1.423323, 6.639956, 17.659697], [-0.703622, 8.998044, 17.659697], [-3.556902, 5.983425, 18.693677], [1.429957, 3.625337, 18.693677], [2.86173, 5.321001, 19.757704], [-0.70843, 7.679089, 19.757704], [0.722395, 4.665199, 20.803039], [-2.849339, 7.023287, 20.803039], [2.862517, 3.218918, 0.538792], [-0.709217, 5.577006, 0.538792], [0.721608, 2.563116, 1.584127], [-2.848552, 4.921204, 1.584127], [-1.41678, 6.616868, 2.648154], [3.570079, 4.25878, 2.648154], [0.716799, 1.244161, 3.682134], [1.4365, 3.602249, 3.682134], [-1.416178, 5.308874, 4.767712], [-0.710766, 7.666962, 4.767712], [3.580911, 5.60091, 15.579038], [-1.427612, 7.958998, 15.579038], [0.703545, 3.863299, 14.423604], [-2.830489, 6.221387, 14.423604], [-1.425213, 7.945922, 13.262714], [-0.701731, 5.587834, 13.262714], [0.724181, 2.568097, 12.275909], [1.429119, 4.926185, 12.275909], [-1.421159, 6.626844, 11.177672], [-0.705785, 8.984932, 11.177672], [0.718963, 1.257273, 10.164159], [1.434337, 3.615361, 10.164159], [-1.415941, 5.31602, 9.065922], [-0.711003, 7.674108, 9.065922], [0.714909, 4.65437, 8.079118], [1.438391, 2.296283, 8.079118], [2.843667, 4.020818, 6.918227], [-0.690367, 6.378906, 6.918227], [1.440789, 2.283207, 5.762793], [-3.567734, 4.641295, 5.762793], [0.723944, 7.291419, 16.57412], [-2.850888, 4.933331, 16.57412], [2.856921, 6.639956, 17.659697], [-0.703622, 4.281868, 17.659697], [0.723342, 5.983425, 18.693677], [1.429957, 8.341513, 18.693677], [-1.418514, 5.321001, 19.757704], [-0.70843, 2.962913, 19.757704], [0.722395, 9.381375, 20.803039], [1.430905, 7.023287, 20.803039], [-1.417727, 3.218918, 0.538792], [-0.709217, 0.86083, 0.538792], [0.721608, 7.279292, 1.584127], [1.431692, 4.921204, 1.584127], [-1.41678, 1.900692, 2.648154], [-0.710165, 4.25878, 2.648154], [0.716799, 5.960337, 3.682134], [-2.843743, 3.602249, 3.682134], [2.864065, 5.308874, 4.767712], [-0.710766, 2.950786, 4.767712], [-0.699333, 5.60091, 15.579038], [-1.427612, 3.242822, 15.579038], [0.703545, 8.579475, 14.423604], [1.449755, 6.221387, 14.423604], [-1.425213, 3.229747, 13.262714], [3.578513, 5.587834, 13.262714], [0.724181, 7.284273, 12.275909], [-2.851125, 4.926185, 12.275909], [2.859085, 6.626844, 11.177672], [-0.705785, 4.268756, 11.177672], [0.718963, 5.973449, 10.164159], [-2.845907, 3.615361, 10.164159], [2.864303, 5.31602, 9.065922], [-0.711003, 2.957932, 9.065922], [-3.565335, 4.65437, 8.079118], [1.438391, 7.012458, 8.079118], [-1.436577, 4.020818, 6.918227], [-0.690367, 1.66273, 6.918227], [1.440789, 6.999383, 5.762793], [0.71251, 4.641295, 5.762793]]}, "relaxed_by_dft_angstrom": {"symbols": ["Co", "Co", "Co", "Co", "Co", "Co", "Co", "Co", "Co", "Co", "Co", "Co", "Co", "Co", "Co", "Co", "Co", "Co", "Co", "Co", "Co", "Co", "Co", "Co", "Co", "Co", "Co", "Co", "Co", "Co", "Co", "Co", "Co", "Co", "Co", "Co", "Co", "Co", "Co", "Co", "Co", "Co", "Co", "Co", "Co", "Co", "Co", "Co", "Co", "Co", "Co", "Co", "Co", "Co", "Co", "Co", "Co", "Co", "Co", "Co", "Co", "Co", "Co", "Co", "Co", "Co", "Co", "Co", "Co", "Co", "Co", "Co", "Co", "Co", "Co", "Co", "Co", "Co", "Co", "Co"], "cell": [[4.280244, 4.716176, 0.0], [-4.280244, 4.716176, 0.0], [0.0, 0.786029, 21.322806]], "positions": [[0.732962, 2.529974, 16.562484], [1.420337, 4.888062, 16.562484], [-1.426936, 6.599823, 17.658093], [-0.700009, 8.957911, 17.658093], [-3.56011, 5.962594, 18.68955], [1.433165, 3.604506, 18.68955], [2.861705, 5.31477, 19.758347], [-0.708406, 7.672858, 19.758347], [0.724321, 4.660887, 20.80102], [-2.851266, 7.018975, 20.80102], [2.864443, 3.22323, 0.540811], [-0.711144, 5.581318, 0.540811], [0.721583, 2.569347, 1.583484], [-2.848528, 4.927435, 1.583484], [-1.419988, 6.637699, 2.652281], [3.573287, 4.279611, 2.652281], [0.713186, 1.284294, 3.683738], [1.440113, 3.642382, 3.683738], [-1.40716, 5.354143, 4.779347], [-0.719785, 7.712231, 4.779347], [3.563577, 5.572901, 15.574572], [-1.410278, 7.930989, 15.574572], [0.697778, 3.814383, 14.421093], [-2.824722, 6.172471, 14.421093], [-1.410593, 7.943969, 13.262418], [-0.716351, 5.585881, 13.262418], [0.733114, 2.537089, 12.284213], [1.420186, 4.895177, 12.284213], [-1.429402, 6.611504, 11.176826], [-0.697543, 8.969592, 11.176826], [0.71072, 1.272613, 10.165005], [1.442579, 3.630701, 10.165005], [-1.407008, 5.347028, 9.057618], [-0.719936, 7.705116, 9.057618], [0.729529, 4.656324, 8.079413], [1.423771, 2.298236, 8.079413], [2.8379, 4.069734, 6.920738], [-0.6846, 6.427822, 6.920738], [1.423455, 2.311216, 5.76726], [-3.5504, 4.669304, 5.76726], [0.732962, 7.24615, 16.562484], [-2.859907, 4.888062, 16.562484], [2.853308, 6.599823, 17.658093], [-0.700009, 4.241735, 17.658093], [0.720134, 5.962594, 18.68955], [1.433165, 8.320682, 18.68955], [-1.418539, 5.31477, 19.758347], [-0.708406, 2.956682, 19.758347], [0.724321, 9.377063, 20.80102], [1.428978, 7.018975, 20.80102], [-1.415801, 3.22323, 0.540811], [-0.711144, 0.865142, 0.540811], [0.721583, 7.285523, 1.583484], [1.431716, 4.927435, 1.583484], [-1.419988, 1.921523, 2.652281], [-0.706957, 4.279611, 2.652281], [0.713186, 6.00047, 3.683738], [-2.840131, 3.642382, 3.683738], [2.873084, 5.354143, 4.779347], [-0.719785, 2.996055, 4.779347], [-0.716667, 5.572901, 15.574572], [-1.410278, 3.214813, 15.574572], [0.697778, 8.530559, 14.421093], [1.455522, 6.172471, 14.421093], [-1.410593, 3.227793, 13.262418], [3.563893, 5.585881, 13.262418], [0.733114, 7.253265, 12.284213], [-2.860058, 4.895177, 12.284213], [2.850842, 6.611504, 11.176826], [-0.697543, 4.253416, 11.176826], [0.71072, 5.988789, 10.165005], [-2.837665, 3.630701, 10.165005], [2.873236, 5.347028, 9.057618], [-0.719936, 2.98894, 9.057618], [-3.550715, 4.656324, 8.079413], [1.423771, 7.014412, 8.079413], [-1.442344, 4.069734, 6.920738], [-0.6846, 1.711646, 6.920738], [1.423455, 7.027392, 5.76726], [0.729844, 4.669304, 5.76726]]}}, {"cell": "(11-22) twin boundary with one Ti", "site": "in place of one Co, 0.5 Å from site 1, with like sites only 2.31 Å apart, 10 neighbours at 2.39–2.62 Å and the next at 2.90, -0.7 µB", "energy_from_the_grain_eV": -0.365, "dft_version": "0.2.0", "k_mesh": [5, 5, 2], "energy_eV": -407892.95260308863, "stress_GPa": [[0.0631, 0.1331, -0.0499], [0.1331, -0.7242, 0.1512], [-0.0499, 0.1512, -2.1542]], "total_site_moment_bohr_magnetons": 149.41, "start_made_by": "relaxation in the learned potential PET-OMat", "start_angstrom": {"symbols": ["Co", "Co", "Co", "Co", "Co", "Co", "Co", "Co", "Co", "Co", "Co", "Co", "Co", "Co", "Co", "Co", "Co", "Co", "Co", "Co", "Co", "Co", "Co", "Co", "Co", "Co", "Co", "Co", "Co", "Co", "Co", "Co", "Co", "Co", "Co", "Co", "Co", "Co", "Co", "Co", "Co", "Co", "Co", "Co", "Co", "Co", "Co", "Co", "Co", "Co", "Co", "Co", "Co", "Co", "Co", "Co", "Co", "Co", "Co", "Co", "Co", "Co", "Co", "Co", "Co", "Co", "Co", "Co", "Co", "Co", "Co", "Co", "Co", "Co", "Co", "Ti", "Co", "Co", "Co", "Co"], "cell": [[4.280244, 4.716176, 0.0], [-4.280244, 4.716176, 0.0], [0.0, 0.786029, 21.322806]], "positions": [[0.731125, 2.54006, 16.574501], [1.420099, 4.898699, 16.57241], [-1.427225, 6.612152, 17.666237], [-0.697981, 8.971379, 17.664051], [-3.558412, 5.975035, 18.695762], [1.436811, 3.618231, 18.693943], [2.86547, 5.327935, 19.762267], [-0.70236, 7.687438, 19.759542], [0.729221, 4.67402, 20.801683], [-2.843785, 7.035878, 20.800135], [2.873182, 3.23702, 0.538338], [-0.701233, 5.597425, 0.537379], [0.732177, 2.584955, 1.585235], [-2.837756, 4.949367, 1.576061], [-1.409225, 6.658185, 2.647297], [3.58754, 4.297697, 2.644789], [0.732676, 1.302991, 3.690288], [1.459432, 3.667664, 3.682136], [-1.393649, 5.367674, 4.75878], [-0.698141, 7.724868, 4.779826], [3.562824, 5.587127, 15.5861], [-1.415113, 7.943375, 15.587515], [0.692187, 3.808619, 14.437412], [-2.830033, 6.168757, 14.438874], [-1.415964, 7.916498, 13.278404], [-0.725376, 5.559348, 13.279637], [0.722306, 2.515492, 12.306555], [1.415046, 4.874261, 12.310608], [-1.433344, 6.584525, 11.196843], [-0.702315, 8.950074, 11.205648], [0.710918, 1.257899, 10.196821], [1.434721, 3.613274, 10.196903], [-1.388007, 5.314155, 9.061314], [-0.755772, 7.700562, 9.09884], [0.709412, 4.546271, 8.097626], [1.446453, 2.274435, 8.102175], [2.869805, 4.077911, 6.946479], [-0.742805, 6.396842, 6.894539], [1.432585, 2.356097, 5.767791], [-3.507774, 4.662593, 5.795667], [0.731571, 7.256434, 16.57384], [-2.860437, 4.898654, 16.572275], [2.852963, 6.611992, 17.665879], [-0.698303, 4.254812, 17.663785], [0.721711, 5.974441, 18.695398], [1.436712, 8.334415, 18.693811], [-1.414873, 5.328223, 19.762143], [-0.702897, 2.971041, 19.759525], [0.730175, 9.39239, 20.801636], [1.43656, 7.034021, 20.798209], [-1.408407, 3.236786, 0.539853], [-0.701342, 0.882996, 0.538776], [0.732879, 7.300552, 1.575724], [1.446993, 4.941748, 1.571978], [-1.406386, 1.935108, 2.655098], [-0.693283, 4.29459, 2.637478], [0.71996, 6.003497, 3.652039], [-2.82883, 3.672939, 3.657647], [2.914213, 5.356261, 4.776857], [-0.685946, 3.030677, 4.767081], [-0.71747, 5.587273, 15.587277], [-1.415711, 3.227218, 15.585939], [0.692092, 8.526535, 14.435609], [1.447945, 6.168355, 14.436615], [-1.416391, 3.198812, 13.27726], [3.553149, 5.565715, 13.279068], [0.724759, 7.232774, 12.304624], [-2.867173, 4.875197, 12.306445], [2.834628, 6.591275, 11.17916], [-0.71026, 4.226349, 11.197133], [0.699596, 5.94926, 10.203423], [-2.846908, 3.629205, 10.199082], [2.875736, 5.303259, 9.088845], [-0.717656, 2.946355, 9.087368], [-3.554843, 4.70779, 8.111265], [1.353464, 6.97614, 7.986216], [-1.413826, 4.073955, 6.894203], [-0.631321, 1.724277, 6.886786], [1.4641, 7.040304, 5.653623], [0.768391, 4.73386, 5.789627]]}, "relaxed_by_dft_angstrom": {"symbols": ["Co", "Co", "Co", "Co", "Co", "Co", "Co", "Co", "Co", "Co", "Co", "Co", "Co", "Co", "Co", "Co", "Co", "Co", "Co", "Co", "Co", "Co", "Co", "Co", "Co", "Co", "Co", "Co", "Co", "Co", "Co", "Co", "Co", "Co", "Co", "Co", "Co", "Co", "Co", "Co", "Co", "Co", "Co", "Co", "Co", "Co", "Co", "Co", "Co", "Co", "Co", "Co", "Co", "Co", "Co", "Co", "Co", "Co", "Co", "Co", "Co", "Co", "Co", "Co", "Co", "Co", "Co", "Co", "Co", "Co", "Co", "Co", "Co", "Co", "Co", "Ti", "Co", "Co", "Co", "Co"], "cell": [[4.280244, 4.716176, 0.0], [-4.280244, 4.716176, 0.0], [0.0, 0.786029, 21.322806]], "positions": [[0.760127, 2.681066, 16.597776], [1.393989, 5.049437, 16.611853], [-1.405414, 6.758371, 17.67097], [-0.722305, 9.127725, 17.681267], [-3.557322, 6.112531, 18.701099], [1.428498, 3.771323, 18.715251], [2.859878, 5.461038, 19.763565], [-0.711099, 7.842233, 19.776277], [0.716894, 4.814801, 20.799168], [-2.849951, 7.197743, 20.815224], [2.856547, 3.383765, 0.533145], [-0.710174, 5.761871, 0.542725], [0.714544, 2.738187, 1.577109], [-2.850942, 5.125283, 1.590327], [-1.419295, 6.807412, 2.622455], [3.564759, 4.477603, 2.646192], [0.717038, 1.457917, 3.676122], [1.43113, 3.828745, 3.676811], [-1.406671, 5.507562, 4.712159], [-0.729894, 7.880637, 4.746618], [3.536436, 5.809006, 15.569443], [-1.373357, 8.172847, 15.564794], [0.758422, 3.724551, 14.432681], [-2.874393, 6.084078, 14.43265], [-1.341513, 7.554761, 13.314204], [-0.761328, 5.21142, 13.299742], [0.762875, 2.262684, 12.289037], [1.413875, 4.612072, 12.303276], [-1.388297, 6.309409, 11.204287], [-0.707211, 8.662098, 11.226272], [0.767371, 0.940497, 10.192471], [1.428763, 3.313731, 10.17809], [-1.332309, 5.005648, 9.094766], [-0.769349, 7.386411, 9.108068], [0.735236, 4.16175, 8.01369], [1.46148, 1.889012, 8.054772], [2.886217, 4.096779, 6.901063], [-0.769359, 6.444007, 6.837128], [1.39971, 2.565458, 5.775035], [-3.506765, 4.882936, 5.764855], [0.760638, 7.39754, 16.597423], [-2.884768, 5.049221, 16.610545], [2.874298, 6.757628, 17.671699], [-0.722463, 4.411278, 17.680492], [0.722509, 6.112172, 18.701387], [1.427809, 8.488092, 18.71497], [-1.419958, 5.460562, 19.761804], [-0.711525, 3.125364, 19.775789], [0.718779, 9.533134, 20.800091], [1.429782, 7.197417, 20.813366], [-1.42493, 3.380588, 0.532706], [-0.709697, 1.047141, 0.544095], [0.71462, 7.456297, 1.57491], [1.431697, 5.12096, 1.585046], [-1.423386, 2.086937, 2.633697], [-0.711183, 4.466482, 2.633923], [0.719953, 6.161363, 3.667184], [-2.858731, 3.829097, 3.666359], [2.880121, 5.50887, 4.767899], [-0.727472, 3.1664, 4.742929], [-0.745449, 5.810307, 15.567281], [-1.37488, 3.453874, 15.564585], [0.760024, 8.443262, 14.43003], [1.406632, 6.078618, 14.432937], [-1.34141, 2.842065, 13.313101], [3.518889, 5.214734, 13.301393], [0.771304, 6.980902, 12.296382], [-2.869818, 4.620032, 12.297691], [2.876152, 6.305808, 11.195599], [-0.725575, 3.938646, 11.217502], [0.740768, 5.626077, 10.218925], [-2.865074, 3.323637, 10.179722], [2.925322, 4.986898, 9.139073], [-0.700093, 2.638982, 9.136328], [-3.55392, 4.337043, 8.0551], [1.410959, 6.566835, 8.011631], [-1.417133, 4.105392, 6.87347], [-0.6318, 1.778188, 6.87149], [1.395916, 7.265356, 5.7238], [0.749309, 4.884669, 5.750215]]}}, {"cell": "(11-22) twin boundary with one Ti", "site": "in place of one Co, 0.1 Å from site 3, with like sites only 2.48 Å apart, 12 neighbours at 2.50–2.65 Å and the next at 3.32, -0.8 µB", "energy_from_the_grain_eV": -0.253, "dft_version": "0.2.0", "k_mesh": [5, 5, 2], "energy_eV": -407892.87540063594, "stress_GPa": [[-0.0089, -0.3841, -0.0054], [-0.3841, -0.535, -0.0003], [-0.0054, -0.0003, -1.077]], "total_site_moment_bohr_magnetons": 148.48, "start_made_by": "relaxation in the learned potential PET-OMat", "start_angstrom": {"symbols": ["Co", "Co", "Co", "Co", "Co", "Co", "Co", "Co", "Co", "Co", "Co", "Co", "Co", "Co", "Co", "Co", "Co", "Co", "Co", "Co", "Co", "Co", "Co", "Co", "Co", "Co", "Co", "Co", "Co", "Co", "Co", "Co", "Co", "Co", "Co", "Co", "Co", "Co", "Co", "Co", "Co", "Co", "Co", "Co", "Co", "Co", "Co", "Co", "Co", "Co", "Co", "Co", "Co", "Co", "Co", "Co", "Co", "Co", "Co", "Co", "Co", "Co", "Co", "Ti", "Co", "Co", "Co", "Co", "Co", "Co", "Co", "Co", "Co", "Co", "Co", "Co", "Co", "Co", "Co", "Co"], "cell": [[4.280244, 4.716176, 0.0], [-4.280244, 4.716176, 0.0], [0.0, 0.786029, 21.322806]], "positions": [[0.752571, 2.532623, 16.586835], [1.421888, 4.86739, 16.617817], [-1.421834, 6.604564, 17.676403], [-0.699117, 8.960873, 17.681941], [-3.560152, 5.964262, 18.707301], [1.436335, 3.601748, 18.717221], [2.861891, 5.319445, 19.773148], [-0.704828, 7.675757, 19.775593], [0.723131, 4.661751, 20.816442], [-2.849788, 7.019256, 20.817772], [2.864293, 3.225804, 0.551647], [-0.71012, 5.583246, 0.552791], [0.721495, 2.570962, 1.593568], [-2.84696, 4.928587, 1.593629], [-1.420283, 6.639266, 2.659797], [3.57426, 4.281599, 2.659022], [0.712651, 1.285322, 3.688866], [1.441834, 3.64427, 3.688002], [-1.407016, 5.35607, 4.782487], [-0.718328, 7.714963, 4.781798], [3.62663, 5.572263, 15.606343], [-1.399054, 7.957974, 15.576971], [0.645447, 3.730285, 14.426334], [-2.799217, 6.167738, 14.425042], [-1.398441, 7.976901, 13.270965], [-0.746632, 5.589009, 13.249732], [0.753233, 2.545117, 12.270068], [1.423495, 4.878482, 12.238957], [-1.424325, 6.622067, 11.168784], [-0.695476, 8.977228, 11.162749], [0.710927, 1.279144, 10.158466], [1.445977, 3.632713, 10.145624], [-1.40561, 5.356134, 9.053258], [-0.716203, 7.71292, 9.050657], [0.728383, 4.66154, 8.073962], [1.425009, 2.301182, 8.072572], [2.837083, 4.07459, 6.920512], [-0.683414, 6.431869, 6.918229], [1.424939, 2.31294, 5.765365], [-3.549714, 4.669858, 5.768091], [0.719319, 7.259823, 16.599409], [-2.845934, 4.878002, 16.589785], [2.850702, 6.597296, 17.652971], [-0.692958, 4.242012, 17.686026], [0.722353, 5.967259, 18.711713], [1.438692, 8.321713, 18.71392], [-1.417897, 5.319129, 19.773413], [-0.70905, 2.955195, 19.771102], [0.724757, 9.379269, 20.815348], [1.430427, 7.020133, 20.817821], [-1.415689, 3.22431, 0.551704], [-0.709343, 0.867147, 0.552473], [0.720896, 7.287474, 1.593486], [1.433186, 4.929083, 1.592942], [-1.420372, 1.923142, 2.659589], [-0.705752, 4.281352, 2.659106], [0.712696, 6.001552, 3.688181], [-2.838748, 3.644376, 3.688009], [2.873817, 5.355659, 4.782658], [-0.718627, 2.998884, 4.781628], [-0.749206, 5.569452, 15.595704], [-1.391642, 3.233472, 15.602928], [0.730276, 8.568636, 14.42611], [1.49861, 6.084661, 14.427072], [-1.392813, 3.253751, 13.243797], [3.627661, 5.59252, 13.239734], [0.720122, 7.271559, 12.257662], [-2.845629, 4.889761, 12.26637], [2.848362, 6.614646, 11.192741], [-0.689492, 4.258866, 11.158506], [0.713811, 5.998317, 10.15268], [-2.831516, 3.636209, 10.149574], [2.873771, 5.35675, 9.053692], [-0.720539, 2.992116, 9.054701], [-3.550398, 4.663803, 8.075814], [1.424009, 7.019527, 8.071236], [-1.442534, 4.073343, 6.920344], [-0.682447, 1.71581, 6.918625], [1.425357, 7.028007, 5.764828], [0.729843, 4.670555, 5.766859]]}, "relaxed_by_dft_angstrom": {"symbols": ["Co", "Co", "Co", "Co", "Co", "Co", "Co", "Co", "Co", "Co", "Co", "Co", "Co", "Co", "Co", "Co", "Co", "Co", "Co", "Co", "Co", "Co", "Co", "Co", "Co", "Co", "Co", "Co", "Co", "Co", "Co", "Co", "Co", "Co", "Co", "Co", "Co", "Co", "Co", "Co", "Co", "Co", "Co", "Co", "Co", "Co", "Co", "Co", "Co", "Co", "Co", "Co", "Co", "Co", "Co", "Co", "Co", "Co", "Co", "Co", "Co", "Co", "Co", "Ti", "Co", "Co", "Co", "Co", "Co", "Co", "Co", "Co", "Co", "Co", "Co", "Co", "Co", "Co", "Co", "Co"], "cell": [[4.280244, 4.716176, 0.0], [-4.280244, 4.716176, 0.0], [0.0, 0.786029, 21.322806]], "positions": [[0.755906, 2.528902, 16.596505], [1.426158, 4.858056, 16.633116], [-1.41851, 6.591346, 17.680195], [-0.69734, 8.948959, 17.694457], [-3.561274, 5.963027, 18.710437], [1.439172, 3.598383, 18.72897], [2.86065, 5.319699, 19.78094], [-0.706588, 7.668301, 19.783091], [0.719999, 4.659308, 20.81859], [-2.850743, 7.013216, 20.822397], [2.860265, 3.227245, 0.555161], [-0.710563, 5.586264, 0.558822], [0.718024, 2.574935, 1.59393], [-2.847964, 4.931441, 1.592675], [-1.42514, 6.642216, 2.66022], [3.574543, 4.282972, 2.65879], [0.709205, 1.294232, 3.688615], [1.440237, 3.653556, 3.688614], [-1.409329, 5.364692, 4.78171], [-0.720699, 7.724566, 4.78144], [3.643974, 5.55941, 15.614547], [-1.387197, 7.962592, 15.58239], [0.653924, 3.701005, 14.429572], [-2.791389, 6.15193, 14.428282], [-1.390263, 8.001756, 13.266889], [-0.745099, 5.592046, 13.243363], [0.757833, 2.55216, 12.262521], [1.423587, 4.882151, 12.224898], [-1.422831, 6.614912, 11.163238], [-0.694865, 8.971469, 11.150686], [0.708575, 1.284964, 10.155956], [1.448356, 3.637275, 10.133334], [-1.405323, 5.357361, 9.04165], [-0.722883, 7.710103, 9.039902], [0.725699, 4.655813, 8.072783], [1.421996, 2.29103, 8.069151], [2.83298, 4.085146, 6.914829], [-0.684492, 6.443675, 6.910849], [1.42234, 2.322707, 5.760316], [-3.55288, 4.680177, 5.76663], [0.712661, 7.261874, 16.614592], [-2.843755, 4.866592, 16.594351], [2.846569, 6.589533, 17.656271], [-0.693645, 4.228732, 17.694334], [0.719111, 5.964261, 18.717397], [1.441711, 8.313538, 18.721589], [-1.418848, 5.317645, 19.782442], [-0.707335, 2.946444, 19.777268], [0.720243, 9.376815, 20.816983], [1.429834, 7.01787, 20.822962], [-1.419092, 3.225896, 0.553644], [-0.710904, 0.868254, 0.558731], [0.717459, 7.2925, 1.594563], [1.431936, 4.931549, 1.593647], [-1.42558, 1.926333, 2.659299], [-0.705945, 4.282307, 2.658628], [0.708599, 6.010724, 3.687723], [-2.840145, 3.654664, 3.689177], [2.871814, 5.36487, 4.780445], [-0.721052, 3.008134, 4.781956], [-0.746408, 5.553642, 15.601492], [-1.390985, 3.22382, 15.607336], [0.762178, 8.583273, 14.42678], [1.494853, 6.061565, 14.42864], [-1.390445, 3.25955, 13.244749], [3.645561, 5.593982, 13.233285], [0.711464, 7.283972, 12.24578], [-2.844015, 4.887391, 12.2637], [2.8422, 6.611431, 11.190547], [-0.690277, 4.24997, 11.151563], [0.708644, 6.00251, 10.146791], [-2.829652, 3.634707, 10.143045], [2.872484, 5.361058, 9.04446], [-0.720248, 2.988294, 9.046402], [-3.555504, 4.656996, 8.078398], [1.422019, 7.014954, 8.067426], [-1.446726, 4.083921, 6.916039], [-0.685141, 1.725259, 6.912462], [1.423623, 7.037712, 5.757347], [0.727727, 4.680739, 5.762317]]}}, {"cell": "(11-22) twin boundary with one Ti", "site": "in place of one Co, 0.0 Å from site 5, with like sites only 2.46 Å apart, 12 neighbours at 2.50–2.57 Å and the next at 3.41, -0.8 µB", "energy_from_the_grain_eV": -0.03, "dft_version": "0.2.0", "k_mesh": [5, 5, 2], "energy_eV": -407892.65114977094, "stress_GPa": [[0.1125, 0.0339, -0.0332], [0.0339, -0.8343, -0.0052], [-0.0332, -0.0052, -1.1279]], "total_site_moment_bohr_magnetons": 148.52, "start_made_by": "relaxation in the learned potential PET-OMat", "start_angstrom": {"symbols": ["Co", "Co", "Co", "Co", "Co", "Co", "Co", "Co", "Co", "Co", "Co", "Co", "Co", "Co", "Co", "Co", "Co", "Co", "Co", "Co", "Co", "Co", "Co", "Co", "Co", "Co", "Co", "Co", "Co", "Co", "Co", "Co", "Co", "Co", "Co", "Co", "Co", "Co", "Co", "Co", "Co", "Co", "Co", "Co", "Co", "Co", "Co", "Co", "Co", "Co", "Co", "Co", "Co", "Co", "Co", "Ti", "Co", "Co", "Co", "Co", "Co", "Co", "Co", "Co", "Co", "Co", "Co", "Co", "Co", "Co", "Co", "Co", "Co", "Co", "Co", "Co", "Co", "Co", "Co", "Co"], "cell": [[4.280244, 4.716176, 0.0], [-4.280244, 4.716176, 0.0], [0.0, 0.786029, 21.322806]], "positions": [[0.732427, 2.525453, 16.560978], [1.421254, 4.883756, 16.559013], [-1.427557, 6.59477, 17.652984], [-0.698633, 8.95451, 17.650501], [-3.558821, 5.952791, 18.68231], [1.433071, 3.603045, 18.683844], [2.861164, 5.307963, 19.752384], [-0.70631, 7.671848, 19.742124], [0.721571, 4.657587, 20.815181], [-2.84225, 7.013682, 20.779102], [2.882474, 3.223753, 0.532187], [-0.706461, 5.604914, 0.500696], [0.760067, 2.535673, 1.558298], [-2.871285, 4.925327, 1.559265], [-1.411059, 6.685283, 2.655324], [3.594161, 4.28294, 2.655224], [0.734896, 1.301024, 3.680088], [1.486327, 3.642713, 3.711992], [-1.419956, 5.387313, 4.841288], [-0.710813, 7.707417, 4.797996], [3.563506, 5.567622, 15.57285], [-1.410828, 7.924511, 15.575327], [0.696665, 3.81469, 14.423619], [-2.824665, 6.172952, 14.423377], [-1.411976, 7.951591, 13.26735], [-0.714808, 5.594887, 13.26665], [0.733186, 2.544804, 12.290705], [1.422106, 4.902422, 12.291413], [-1.430065, 6.619702, 11.185679], [-0.695706, 8.97692, 11.18847], [0.711309, 1.278813, 10.177685], [1.443187, 3.640098, 10.174319], [-1.403475, 5.352665, 9.073152], [-0.718315, 7.715317, 9.074329], [0.735626, 4.665777, 8.078548], [1.427771, 2.302353, 8.101988], [2.834467, 4.078938, 6.937184], [-0.677884, 6.440079, 6.94914], [1.416482, 2.330491, 5.795467], [-3.545483, 4.684502, 5.786995], [0.732231, 7.240782, 16.561494], [-2.858902, 4.883497, 16.558596], [2.85302, 6.592081, 17.652548], [-0.699351, 4.236905, 17.649607], [0.720124, 5.953459, 18.685136], [1.436854, 8.313764, 18.681286], [-1.415385, 5.306672, 19.74547], [-0.700034, 2.947424, 19.738213], [0.727561, 9.368617, 20.78966], [1.427919, 7.009856, 20.785632], [-1.422646, 3.195393, 0.493768], [-0.700722, 0.87379, 0.531145], [0.744151, 7.273985, 1.594604], [1.474196, 4.929986, 1.561349], [-1.415265, 1.87556, 2.657227], [-0.699128, 4.27831, 2.664283], [0.749017, 6.036394, 3.717196], [-2.870196, 3.646205, 3.719752], [2.888807, 5.35492, 4.798806], [-0.72156, 2.971073, 4.835398], [-0.716938, 5.567917, 15.573444], [-1.411067, 3.207508, 15.574488], [0.696788, 8.530821, 14.423465], [1.455362, 6.172711, 14.423454], [-1.412274, 3.23514, 13.266771], [3.565635, 5.595652, 13.266135], [0.732492, 7.259601, 12.291162], [-2.858482, 4.902447, 12.292907], [2.850581, 6.619154, 11.185705], [-0.695389, 4.261365, 11.18862], [0.710793, 5.993988, 10.175052], [-2.83518, 3.638809, 10.18004], [2.874543, 5.352722, 9.074784], [-0.713956, 2.99988, 9.073996], [-3.549132, 4.661262, 8.095728], [1.428431, 7.024829, 8.106261], [-1.438829, 4.078029, 6.945021], [-0.6825, 1.714086, 6.948613], [1.426686, 7.032098, 5.802066], [0.719429, 4.674688, 5.751112]]}, "relaxed_by_dft_angstrom": {"symbols": ["Co", "Co", "Co", "Co", "Co", "Co", "Co", "Co", "Co", "Co", "Co", "Co", "Co", "Co", "Co", "Co", "Co", "Co", "Co", "Co", "Co", "Co", "Co", "Co", "Co", "Co", "Co", "Co", "Co", "Co", "Co", "Co", "Co", "Co", "Co", "Co", "Co", "Co", "Co", "Co", "Co", "Co", "Co", "Co", "Co", "Co", "Co", "Co", "Co", "Co", "Co", "Co", "Co", "Co", "Co", "Ti", "Co", "Co", "Co", "Co", "Co", "Co", "Co", "Co", "Co", "Co", "Co", "Co", "Co", "Co", "Co", "Co", "Co", "Co", "Co", "Co", "Co", "Co", "Co", "Co"], "cell": [[4.280244, 4.716176, 0.0], [-4.280244, 4.716176, 0.0], [0.0, 0.786029, 21.322806]], "positions": [[0.7302, 2.514302, 16.558847], [1.417974, 4.871971, 16.552459], [-1.431571, 6.582848, 17.65074], [-0.700118, 8.945848, 17.646101], [-3.562568, 5.941501, 18.672881], [1.435374, 3.603266, 18.681916], [2.859477, 5.301199, 19.751354], [-0.704581, 7.663268, 19.734103], [0.719775, 4.655532, 20.817061], [-2.843709, 7.015253, 20.766555], [2.88739, 3.223166, 0.527611], [-0.709287, 5.610845, 0.492005], [0.766286, 2.521905, 1.543621], [-2.870023, 4.927849, 1.550812], [-1.405217, 6.705543, 2.662115], [3.605601, 4.287074, 2.650041], [0.740086, 1.32454, 3.680826], [1.497885, 3.654166, 3.713168], [-1.421509, 5.414621, 4.858171], [-0.710811, 7.717121, 4.795428], [3.562215, 5.553761, 15.575372], [-1.413313, 7.910431, 15.576263], [0.692222, 3.801938, 14.423913], [-2.825596, 6.16293, 14.42462], [-1.413115, 7.959577, 13.266328], [-0.716171, 5.603217, 13.263684], [0.733096, 2.543402, 12.293305], [1.420212, 4.90057, 12.296036], [-1.434972, 6.615134, 11.187], [-0.695384, 8.970175, 11.191928], [0.706709, 1.280144, 10.181776], [1.444159, 3.646285, 10.173528], [-1.401161, 5.350899, 9.075836], [-0.717442, 7.71755, 9.073944], [0.737856, 4.657208, 8.072572], [1.431423, 2.289888, 8.113581], [2.831781, 4.095251, 6.934114], [-0.677634, 6.459575, 6.954466], [1.415048, 2.348462, 5.803238], [-3.54765, 4.698718, 5.785743], [0.729106, 7.230065, 16.557952], [-2.860606, 4.869513, 16.550773], [2.847584, 6.580934, 17.648787], [-0.7001, 4.225474, 17.643912], [0.718172, 5.944706, 18.678974], [1.436906, 8.312261, 18.679006], [-1.415206, 5.302506, 19.743291], [-0.698887, 2.9417, 19.731508], [0.728421, 9.371244, 20.78747], [1.43024, 7.010832, 20.776789], [-1.421788, 3.183671, 0.479513], [-0.697588, 0.880674, 0.52823], [0.752565, 7.265807, 1.587585], [1.484791, 4.9304, 1.555751], [-1.414404, 1.863676, 2.649639], [-0.692771, 4.280754, 2.665823], [0.752124, 6.064185, 3.730233], [-2.871919, 3.657969, 3.728933], [2.889746, 5.368766, 4.8021], [-0.731122, 2.979412, 4.853691], [-0.719475, 5.554864, 15.573986], [-1.412953, 3.192551, 15.574153], [0.692726, 8.517769, 14.423926], [1.455172, 6.160825, 14.42488], [-1.414492, 3.242592, 13.264853], [3.563729, 5.603508, 13.26479], [0.732339, 7.257707, 12.293714], [-2.861749, 4.900943, 12.299343], [2.846783, 6.614226, 11.187025], [-0.69407, 4.253773, 11.19542], [0.705028, 5.995428, 10.179206], [-2.833251, 3.645885, 10.182757], [2.875549, 5.350557, 9.076054], [-0.711591, 3.002707, 9.0742], [-3.548269, 4.654431, 8.099296], [1.434019, 7.014313, 8.127179], [-1.438694, 4.090968, 6.950596], [-0.679096, 1.726662, 6.960321], [1.417196, 7.051054, 5.820972], [0.715947, 4.690029, 5.739324]]}}, {"cell": "clean (10-13) twin boundary", "dft_version": "0.2.0", "k_mesh": [5, 4, 2], "energy_eV": -492624.10364061885, "stress_GPa": [[1.2645, -0.041, 0.0491], [-0.041, -0.2056, 0.6245], [0.0491, 0.6245, -1.3736]], "total_site_moment_bohr_magnetons": 182.85, "start_made_by": "relaxation in the learned potential PET-OMat", "start_angstrom": {"symbols": ["Co", "Co", "Co", "Co", "Co", "Co", "Co", "Co", "Co", "Co", "Co", "Co", "Co", "Co", "Co", "Co", "Co", "Co", "Co", "Co", "Co", "Co", "Co", "Co", "Co", "Co", "Co", "Co", "Co", "Co", "Co", "Co", "Co", "Co", "Co", "Co", "Co", "Co", "Co", "Co", "Co", "Co", "Co", "Co", "Co", "Co", "Co", "Co", "Co", "Co", "Co", "Co", "Co", "Co", "Co", "Co", "Co", "Co", "Co", "Co", "Co", "Co", "Co", "Co", "Co", "Co", "Co", "Co", "Co", "Co", "Co", "Co", "Co", "Co", "Co", "Co", "Co", "Co", "Co", "Co", "Co", "Co", "Co", "Co", "Co", "Co", "Co", "Co", "Co", "Co", "Co", "Co", "Co", "Co", "Co", "Co"], "cell": [[7.4136, -0.0, -0.0], [-1.2356, 7.573413, -0.0], [-1.215007, 3.408036, 18.323157]], "positions": [[-0.071308, 6.622977, 14.481164], [2.400143, 10.134631, 14.23582], [1.165683, 8.470798, 15.61734], [-0.070311, 4.372035, 15.399248], [2.402095, 10.296046, 16.721732], [1.16606, 6.199172, 16.549107], [-0.068477, 4.54036, 17.865821], [-0.068237, 8.03134, 17.679883], [2.383431, 2.960263, 0.669732], [2.383671, 6.451243, 0.483794], [1.149134, 4.792431, 1.800508], [-0.086902, 0.695556, 1.627882], [2.385504, 6.619567, 2.950367], [1.149511, 2.520805, 2.732275], [-0.084949, 0.856972, 4.113794], [2.386501, 4.368625, 3.86845], [3.635179, 8.303129, 13.210129], [1.162331, 4.779273, 13.293184], [-0.075213, 2.949952, 12.064503], [-0.074289, 6.498415, 12.054003], [1.15883, 4.775444, 10.830948], [1.159183, 8.288173, 10.879035], [2.392717, 6.615387, 9.615849], [1.15929, 2.550564, 9.904503], [1.155904, 8.441039, 8.445111], [-0.077523, 4.376215, 8.733765], [1.156011, 2.70343, 7.470579], [1.156364, 6.216159, 7.518666], [2.389483, 4.493188, 6.295611], [2.390407, 8.041651, 6.285111], [1.152863, 6.21233, 5.05643], [1.151215, 2.688474, 5.139485], [2.399892, 6.622977, 14.481164], [4.871343, 10.134631, 14.23582], [3.636883, 8.470798, 15.61734], [2.400889, 4.372035, 15.399248], [4.873295, 10.296046, 16.721732], [3.63726, 6.199172, 16.549107], [2.402723, 4.54036, 17.865821], [2.402963, 8.03134, 17.679883], [4.854631, 2.960263, 0.669732], [4.854871, 6.451243, 0.483794], [3.620334, 4.792431, 1.800508], [2.384298, 0.695556, 1.627882], [4.856704, 6.619567, 2.950367], [3.620711, 2.520805, 2.732275], [2.386251, 0.856972, 4.113794], [4.857701, 4.368625, 3.86845], [-1.307221, 8.303129, 13.210129], [3.633531, 4.779273, 13.293184], [2.395987, 2.949952, 12.064503], [2.396911, 6.498415, 12.054003], [3.63003, 4.775444, 10.830948], [3.630383, 8.288173, 10.879035], [4.863917, 6.615387, 9.615849], [3.63049, 2.550564, 9.904503], [3.627104, 8.441039, 8.445111], [2.393677, 4.376215, 8.733765], [3.627211, 2.70343, 7.470579], [3.627564, 6.216159, 7.518666], [4.860683, 4.493188, 6.295611], [4.861607, 8.041651, 6.285111], [3.624063, 6.21233, 5.05643], [3.622415, 2.688474, 5.139485], [4.871092, 6.622977, 14.481164], [-0.071057, 10.134631, 14.23582], [-1.305517, 8.470798, 15.61734], [4.872089, 4.372035, 15.399248], [-0.069105, 10.296046, 16.721732], [-1.30514, 6.199172, 16.549107], [4.873923, 4.54036, 17.865821], [4.874163, 8.03134, 17.679883], [-0.087769, 2.960263, 0.669732], [-0.087529, 6.451243, 0.483794], [6.091534, 4.792431, 1.800508], [4.855498, 0.695556, 1.627882], [-0.085696, 6.619567, 2.950367], [6.091911, 2.520805, 2.732275], [4.857451, 0.856972, 4.113794], [-0.084699, 4.368625, 3.86845], [1.163979, 8.303129, 13.210129], [6.104731, 4.779273, 13.293184], [4.867187, 2.949952, 12.064503], [4.868111, 6.498415, 12.054003], [6.10123, 4.775444, 10.830948], [-1.312017, 8.288173, 10.879035], [-0.078483, 6.615387, 9.615849], [6.10169, 2.550564, 9.904503], [-1.315296, 8.441039, 8.445111], [4.864877, 4.376215, 8.733765], [6.098411, 2.70343, 7.470579], [6.098764, 6.216159, 7.518666], [-0.081717, 4.493188, 6.295611], [-0.080793, 8.041651, 6.285111], [6.095263, 6.21233, 5.05643], [6.093615, 2.688474, 5.139485]]}, "relaxed_by_dft_angstrom": {"symbols": ["Co", "Co", "Co", "Co", "Co", "Co", "Co", "Co", "Co", "Co", "Co", "Co", "Co", "Co", "Co", "Co", "Co", "Co", "Co", "Co", "Co", "Co", "Co", "Co", "Co", "Co", "Co", "Co", "Co", "Co", "Co", "Co", "Co", "Co", "Co", "Co", "Co", "Co", "Co", "Co", "Co", "Co", "Co", "Co", "Co", "Co", "Co", "Co", "Co", "Co", "Co", "Co", "Co", "Co", "Co", "Co", "Co", "Co", "Co", "Co", "Co", "Co", "Co", "Co", "Co", "Co", "Co", "Co", "Co", "Co", "Co", "Co", "Co", "Co", "Co", "Co", "Co", "Co", "Co", "Co", "Co", "Co", "Co", "Co", "Co", "Co", "Co", "Co", "Co", "Co", "Co", "Co", "Co", "Co", "Co", "Co"], "cell": [[7.4136, 0.0, 0.0], [-1.2356, 7.573413, 0.0], [-1.215007, 3.408036, 18.323157]], "positions": [[-0.06932, 6.64885, 14.47396], [2.400984, 10.188951, 14.239893], [1.166637, 8.493924, 15.610114], [-0.069882, 4.396785, 15.414468], [2.402877, 10.306472, 16.720107], [1.166482, 6.215333, 16.553379], [-0.067511, 4.54457, 17.866509], [-0.068581, 8.035026, 17.674411], [2.383775, 2.956576, 0.675203], [2.382705, 6.447033, 0.483105], [1.148712, 4.776269, 1.796236], [-0.087683, 0.68513, 1.629508], [2.385076, 6.594818, 2.935146], [1.148557, 2.497679, 2.739501], [-0.08579, 0.802652, 4.109722], [2.384514, 4.342753, 3.875654], [3.637808, 8.35349, 13.205769], [1.164238, 4.825351, 13.292336], [-0.073833, 2.960245, 12.063854], [-0.073758, 6.544958, 12.053278], [1.159217, 4.806254, 10.841246], [1.15712, 8.32475, 10.874947], [2.392562, 6.612077, 9.636264], [1.158405, 2.586865, 9.895426], [1.156789, 8.404738, 8.454189], [-0.077368, 4.379525, 8.713351], [1.158074, 2.666853, 7.474667], [1.155977, 6.185349, 7.508368], [2.388952, 4.446644, 6.296336], [2.389027, 8.031358, 6.285761], [1.150956, 6.166251, 5.057279], [1.148586, 2.638112, 5.143846], [2.40188, 6.64885, 14.47396], [4.872184, 10.188951, 14.239893], [3.637837, 8.493924, 15.610114], [2.401318, 4.396785, 15.414468], [4.874077, 10.306472, 16.720107], [3.637682, 6.215333, 16.553379], [2.403689, 4.54457, 17.866509], [2.402619, 8.035026, 17.674411], [4.854975, 2.956576, 0.675203], [4.853905, 6.447033, 0.483105], [3.619912, 4.776269, 1.796236], [2.383517, 0.68513, 1.629508], [4.856276, 6.594818, 2.935146], [3.619757, 2.497679, 2.739501], [2.38541, 0.802652, 4.109722], [4.855714, 4.342753, 3.875654], [-1.304592, 8.35349, 13.205769], [3.635438, 4.825351, 13.292336], [2.397367, 2.960245, 12.063854], [2.397442, 6.544958, 12.053278], [3.630417, 4.806254, 10.841246], [3.62832, 8.32475, 10.874947], [4.863762, 6.612077, 9.636264], [3.629605, 2.586865, 9.895426], [3.627989, 8.404738, 8.454189], [2.393832, 4.379525, 8.713351], [3.629274, 2.666853, 7.474667], [3.627177, 6.185349, 7.508368], [4.860152, 4.446644, 6.296336], [4.860227, 8.031358, 6.285761], [3.622156, 6.166251, 5.057279], [3.619786, 2.638112, 5.143846], [4.87308, 6.64885, 14.47396], [-0.070216, 10.188951, 14.239893], [-1.304563, 8.493924, 15.610114], [4.872518, 4.396785, 15.414468], [-0.068323, 10.306472, 16.720107], [-1.304718, 6.215333, 16.553379], [4.874889, 4.54457, 17.866509], [4.873819, 8.035026, 17.674411], [-0.087425, 2.956576, 0.675203], [-0.088495, 6.447033, 0.483105], [6.091112, 4.776269, 1.796236], [4.854717, 0.68513, 1.629508], [-0.086124, 6.594818, 2.935146], [6.090957, 2.497679, 2.739501], [4.85661, 0.802652, 4.109722], [-0.086686, 4.342753, 3.875654], [1.166608, 8.35349, 13.205769], [6.106638, 4.825351, 13.292336], [4.868567, 2.960245, 12.063854], [4.868642, 6.544958, 12.053278], [6.101617, 4.806254, 10.841246], [-1.31408, 8.32475, 10.874947], [-0.078638, 6.612077, 9.636264], [6.100805, 2.586865, 9.895426], [-1.314411, 8.404738, 8.454189], [4.865032, 4.379525, 8.713351], [6.100474, 2.666853, 7.474667], [6.098377, 6.185349, 7.508368], [-0.082248, 4.446644, 6.296336], [-0.082173, 8.031358, 6.285761], [6.093356, 6.166251, 5.057279], [6.090986, 2.638112, 5.143846]]}}, {"cell": "(10-13) twin boundary with one Ti", "site": "in place of one Co, 0.1 Å from site 4, with like sites only 2.47 Å apart, 12 neighbours at 2.49–2.65 Å and the next at 3.39, -0.8 µB", "energy_from_the_grain_eV": -0.348, "dft_version": "0.2.0", "k_mesh": [5, 4, 2], "energy_eV": -489997.53245906875, "stress_GPa": [[0.3439, -0.0323, 0.0222], [-0.0323, -0.8531, 0.6759], [0.0222, 0.6759, -2.4478]], "total_site_moment_bohr_magnetons": 178.63, "start_made_by": "relaxation in the learned potential PET-OMat", "start_angstrom": {"symbols": ["Co", "Co", "Co", "Co", "Co", "Co", "Co", "Co", "Co", "Co", "Co", "Co", "Co", "Co", "Co", "Co", "Co", "Co", "Co", "Co", "Co", "Co", "Co", "Co", "Co", "Co", "Co", "Co", "Co", "Ti", "Co", "Co", "Co", "Co", "Co", "Co", "Co", "Co", "Co", "Co", "Co", "Co", "Co", "Co", "Co", "Co", "Co", "Co", "Co", "Co", "Co", "Co", "Co", "Co", "Co", "Co", "Co", "Co", "Co", "Co", "Co", "Co", "Co", "Co", "Co", "Co", "Co", "Co", "Co", "Co", "Co", "Co", "Co", "Co", "Co", "Co", "Co", "Co", "Co", "Co", "Co", "Co", "Co", "Co", "Co", "Co", "Co", "Co", "Co", "Co", "Co", "Co", "Co", "Co", "Co", "Co"], "cell": [[7.4136, 0.0, 0.0], [-1.2356, 7.573413, 0.0], [-1.215007, 3.408036, 18.323157]], "positions": [[-0.066037, 6.654575, 14.481317], [2.403941, 10.194112, 14.248245], [1.168902, 8.499099, 15.617623], [-0.067306, 4.401559, 15.419652], [2.404122, 10.311524, 16.724402], [1.168752, 6.220208, 16.556336], [-0.066903, 4.549432, 17.865345], [-0.067229, 8.039451, 17.675492], [2.383382, 2.961926, 0.673966], [2.383301, 6.450392, 0.484627], [1.147027, 4.782307, 1.79324], [-0.085255, 0.6894, 1.62856], [2.385213, 6.602177, 2.944218], [1.144704, 2.506331, 2.736663], [-0.084691, 0.794501, 4.110182], [2.371122, 4.353358, 3.862884], [3.642669, 8.357273, 13.222327], [1.16641, 4.830393, 13.301828], [-0.072419, 2.964616, 12.075155], [-0.072975, 6.549013, 12.065441], [1.158676, 4.81287, 10.853454], [1.153736, 8.329261, 10.898724], [2.392606, 6.622939, 9.638459], [1.1545, 2.594609, 9.907807], [1.140969, 8.421302, 8.511615], [-0.076943, 4.368108, 8.715225], [1.177293, 2.648653, 7.472162], [1.139006, 6.168627, 7.534419], [2.384602, 4.473056, 6.301358], [2.389939, 8.128584, 6.292943], [1.133433, 6.148131, 5.041095], [1.165509, 2.616594, 5.156196], [2.405365, 6.6529, 14.481568], [4.875103, 10.19366, 14.246819], [3.639464, 8.498989, 15.618146], [2.403521, 4.401189, 15.419078], [4.875865, 10.311037, 16.721677], [3.640565, 6.219818, 16.556509], [2.404855, 4.550652, 17.86434], [2.404138, 8.038843, 17.676626], [4.856589, 2.962675, 0.673471], [4.8563, 6.449889, 0.480981], [3.6191, 4.783246, 1.793906], [2.384288, 0.687531, 1.617426], [4.858929, 6.599069, 2.925119], [3.620688, 2.499727, 2.732781], [2.369229, 0.816062, 4.061614], [4.868009, 4.353594, 3.863369], [-1.29981, 8.358734, 13.21138], [3.637811, 4.830303, 13.301547], [2.397465, 2.966716, 12.074883], [2.398576, 6.54779, 12.062175], [3.630545, 4.814182, 10.852927], [3.625008, 8.330867, 10.902262], [4.8652, 6.617987, 9.654542], [3.629418, 2.589335, 9.908294], [3.643936, 8.422706, 8.51189], [2.381765, 4.391432, 8.736115], [3.627679, 2.741986, 7.51736], [3.64154, 6.167543, 7.535678], [4.866477, 4.444705, 6.300658], [4.901048, 7.996374, 6.290194], [3.636403, 6.146904, 5.039857], [3.61497, 2.715806, 5.107871], [4.877251, 6.654253, 14.48182], [-0.067301, 10.193632, 14.246999], [-1.302331, 8.499469, 15.613813], [4.87472, 4.401551, 15.419647], [-0.066455, 10.31105, 16.723444], [-1.301869, 6.220529, 16.555747], [4.878128, 4.54911, 17.865867], [4.876331, 8.038668, 17.674499], [-0.086195, 2.96032, 0.672918], [-0.088473, 6.451324, 0.480517], [6.093712, 4.778015, 1.791589], [4.854631, 0.688283, 1.615278], [-0.088604, 6.590537, 2.928474], [6.095659, 2.501673, 2.73453], [4.871232, 0.816083, 4.061263], [-0.087816, 4.330675, 3.882843], [1.172758, 8.357922, 13.220529], [6.109252, 4.830193, 13.302712], [4.869979, 2.967051, 12.075252], [4.871033, 6.548235, 12.065139], [6.104303, 4.808862, 10.855137], [-1.313702, 8.328866, 10.88263], [-0.080932, 6.607459, 9.651806], [6.104339, 2.589721, 9.909756], [-1.31205, 8.396214, 8.460001], [4.879286, 4.390618, 8.734614], [6.086186, 2.644726, 7.47382], [6.101127, 6.171007, 7.522766], [-0.083999, 4.432867, 6.299863], [-0.12189, 8.000774, 6.288851], [6.095603, 6.152446, 5.052047], [6.070738, 2.612206, 5.15408]]}, "relaxed_by_dft_angstrom": {"symbols": ["Co", "Co", "Co", "Co", "Co", "Co", "Co", "Co", "Co", "Co", "Co", "Co", "Co", "Co", "Co", "Co", "Co", "Co", "Co", "Co", "Co", "Co", "Co", "Co", "Co", "Co", "Co", "Co", "Co", "Ti", "Co", "Co", "Co", "Co", "Co", "Co", "Co", "Co", "Co", "Co", "Co", "Co", "Co", "Co", "Co", "Co", "Co", "Co", "Co", "Co", "Co", "Co", "Co", "Co", "Co", "Co", "Co", "Co", "Co", "Co", "Co", "Co", "Co", "Co", "Co", "Co", "Co", "Co", "Co", "Co", "Co", "Co", "Co", "Co", "Co", "Co", "Co", "Co", "Co", "Co", "Co", "Co", "Co", "Co", "Co", "Co", "Co", "Co", "Co", "Co", "Co", "Co", "Co", "Co", "Co", "Co"], "cell": [[7.4136, 0.0, 0.0], [-1.2356, 7.573413, 0.0], [-1.215007, 3.408036, 18.323157]], "positions": [[-0.066009, 6.647816, 14.482692], [2.404181, 10.188695, 14.25036], [1.168909, 8.495826, 15.618066], [-0.067288, 4.398014, 15.421357], [2.404397, 10.310234, 16.723371], [1.167767, 6.216848, 16.559083], [-0.067492, 4.5487, 17.862439], [-0.067751, 8.038089, 17.675932], [2.383448, 2.962557, 0.672264], [2.383342, 6.448538, 0.486214], [1.147289, 4.785469, 1.786814], [-0.085344, 0.690434, 1.63217], [2.387036, 6.614279, 2.939147], [1.143574, 2.509704, 2.734777], [-0.084571, 0.800066, 4.110603], [2.369569, 4.360836, 3.856875], [3.64184, 8.347533, 13.23263], [1.166805, 4.820123, 13.298114], [-0.072023, 2.954274, 12.077036], [-0.074316, 6.541824, 12.069275], [1.159024, 4.804336, 10.858946], [1.150068, 8.324762, 10.906504], [2.394402, 6.629241, 9.639699], [1.152318, 2.592398, 9.909359], [1.145269, 8.435748, 8.529219], [-0.078029, 4.366939, 8.716572], [1.183092, 2.652873, 7.47402], [1.13185, 6.176971, 7.530075], [2.37831, 4.495946, 6.301442], [2.391953, 8.12731, 6.288159], [1.126828, 6.157083, 5.044164], [1.172978, 2.621405, 5.152649], [2.404989, 6.644539, 14.482739], [4.876404, 10.187516, 14.248053], [3.638978, 8.494915, 15.618807], [2.403062, 4.39693, 15.42165], [4.876224, 10.310182, 16.71656], [3.640215, 6.215682, 16.559541], [2.404743, 4.553219, 17.857605], [2.403812, 8.037304, 17.677322], [4.856418, 2.963595, 0.670909], [4.857212, 6.448877, 0.481495], [3.619023, 4.787442, 1.79229], [2.382346, 0.686941, 1.613301], [4.859556, 6.602011, 2.919938], [3.62084, 2.4973, 2.737079], [2.369354, 0.830177, 4.046497], [4.871507, 4.357363, 3.859265], [-1.298668, 8.35028, 13.213096], [3.638387, 4.820096, 13.299059], [2.399544, 2.958599, 12.07516], [2.398754, 6.538132, 12.063734], [3.629745, 4.807156, 10.85636], [3.624706, 8.328926, 10.911415], [4.862822, 6.61736, 9.65733], [3.627262, 2.582714, 9.903046], [3.640941, 8.439928, 8.53026], [2.379824, 4.396789, 8.740327], [3.623935, 2.764589, 7.522183], [3.646357, 6.172101, 7.533486], [4.875324, 4.45536, 6.299785], [4.904984, 7.993867, 6.290391], [3.640923, 6.149653, 5.042394], [3.611521, 2.746827, 5.0985], [4.87729, 6.646112, 14.482084], [-0.068127, 10.187608, 14.249124], [-1.302522, 8.494686, 15.611628], [4.874304, 4.397448, 15.423123], [-0.066434, 10.309834, 16.720712], [-1.302173, 6.21799, 16.556571], [4.878536, 4.548204, 17.863752], [4.876764, 8.036709, 17.674679], [-0.085972, 2.959768, 0.668118], [-0.089436, 6.453097, 0.477347], [6.094714, 4.780471, 1.786385], [4.855686, 0.688904, 1.611478], [-0.089714, 6.588212, 2.925697], [6.097695, 2.503584, 2.734123], [4.870822, 0.831037, 4.047559], [-0.088168, 4.332503, 3.88001], [1.17466, 8.348864, 13.228989], [6.109965, 4.81945, 13.30022], [4.869233, 2.960416, 12.07673], [4.871587, 6.539349, 12.068099], [6.103326, 4.801216, 10.859684], [-1.315231, 8.320587, 10.878589], [-0.080769, 6.601894, 9.651822], [6.103969, 2.587156, 9.910972], [-1.311319, 8.399333, 8.457038], [4.879859, 4.392586, 8.737087], [6.085367, 2.648115, 7.477561], [6.103225, 6.17373, 7.522014], [-0.084269, 4.42743, 6.296877], [-0.125991, 7.999737, 6.289698], [6.097041, 6.157832, 5.051993], [6.068356, 2.61587, 5.150905]]}}, {"cell": "(10-13) twin boundary with one Ti", "site": "in place of one Co, 0.0 Å from site 7, with like sites only 2.45 Å apart, 12 neighbours at 2.46–2.61 Å and the next at 3.39, -0.7 µB", "energy_from_the_grain_eV": -0.137, "dft_version": "0.2.0", "k_mesh": [5, 4, 2], "energy_eV": -489997.3178001689, "stress_GPa": [[0.3612, -0.03, 0.0058], [-0.03, -1.1613, 0.6499], [0.0058, 0.6499, -2.5782]], "total_site_moment_bohr_magnetons": 178.75, "start_made_by": "relaxation in the learned potential PET-OMat", "start_angstrom": {"symbols": ["Co", "Co", "Co", "Co", "Co", "Co", "Co", "Co", "Co", "Co", "Co", "Co", "Co", "Co", "Co", "Co", "Co", "Ti", "Co", "Co", "Co", "Co", "Co", "Co", "Co", "Co", "Co", "Co", "Co", "Co", "Co", "Co", "Co", "Co", "Co", "Co", "Co", "Co", "Co", "Co", "Co", "Co", "Co", "Co", "Co", "Co", "Co", "Co", "Co", "Co", "Co", "Co", "Co", "Co", "Co", "Co", "Co", "Co", "Co", "Co", "Co", "Co", "Co", "Co", "Co", "Co", "Co", "Co", "Co", "Co", "Co", "Co", "Co", "Co", "Co", "Co", "Co", "Co", "Co", "Co", "Co", "Co", "Co", "Co", "Co", "Co", "Co", "Co", "Co", "Co", "Co", "Co", "Co", "Co", "Co", "Co"], "cell": [[7.4136, 0.0, 0.0], [-1.2356, 7.573413, 0.0], [-1.215007, 3.408036, 18.323157]], "positions": [[-0.084163, 6.681803, 14.502161], [2.388054, 10.21109, 14.236831], [1.177479, 8.4955, 15.631644], [-0.086443, 4.394005, 15.468466], [2.408752, 10.303851, 16.736622], [1.170103, 6.212628, 16.54844], [-0.064222, 4.549453, 17.889955], [-0.065737, 8.03558, 17.684767], [2.384932, 2.960892, 0.681038], [2.384177, 6.448507, 0.494206], [1.148702, 4.779134, 1.803913], [-0.087769, 0.687434, 1.640121], [2.385503, 6.596738, 2.941681], [1.149831, 2.500257, 2.743892], [-0.086657, 0.804821, 4.114433], [2.383217, 4.34523, 3.87918], [3.64774, 8.376996, 13.211451], [1.168638, 4.798841, 13.286475], [-0.091495, 2.914098, 12.03459], [-0.096286, 6.593867, 12.030778], [1.159887, 4.819717, 10.782688], [1.15276, 8.321382, 10.861344], [2.394672, 6.617467, 9.625535], [1.158465, 2.594262, 9.88826], [1.158008, 8.408591, 8.448856], [-0.083401, 4.380924, 8.702755], [1.159975, 2.669915, 7.470128], [1.156119, 6.187191, 7.504971], [2.388151, 4.449708, 6.294077], [2.388708, 8.033296, 6.28617], [1.150466, 6.168871, 5.058847], [1.144602, 2.640002, 5.144197], [2.427686, 6.68191, 14.499192], [4.889538, 10.21949, 14.239214], [3.642825, 8.513144, 15.614533], [2.42474, 4.394365, 15.468697], [4.873092, 10.308512, 16.7397], [3.644655, 6.224479, 16.57009], [2.405787, 4.549728, 17.888732], [2.406122, 8.035023, 17.685767], [4.857018, 2.960146, 0.687511], [4.854471, 6.449882, 0.496391], [3.619999, 4.778533, 1.804516], [2.384974, 0.686165, 1.641248], [4.856093, 6.596378, 2.942813], [3.619883, 2.500213, 2.744864], [2.384555, 0.805138, 4.114248], [4.85425, 4.344763, 3.88217], [-1.306287, 8.358781, 13.211332], [3.676292, 4.843957, 13.304255], [2.415517, 2.901649, 12.036446], [2.426195, 6.593274, 12.030207], [3.615532, 4.806159, 10.864012], [3.626165, 8.342152, 10.870176], [4.860422, 6.61114, 9.639439], [3.632304, 2.594721, 9.883275], [3.630387, 8.406566, 8.45166], [2.40223, 4.380947, 8.702883], [3.634555, 2.669863, 7.472], [3.628465, 6.188656, 7.506992], [4.859536, 4.449419, 6.301082], [4.859345, 8.034, 6.285751], [3.62185, 6.168249, 5.060127], [3.615311, 2.640173, 5.145413], [4.875597, 6.658753, 14.486084], [-0.065151, 10.131496, 14.29103], [-1.313315, 8.4964, 15.630184], [4.874775, 4.401815, 15.433879], [-0.066684, 10.313366, 16.732716], [-1.305063, 6.218897, 16.571603], [4.875753, 4.547711, 17.879621], [4.873945, 8.040154, 17.688983], [-0.087649, 2.961436, 0.686634], [-0.087005, 6.448072, 0.495234], [6.090582, 4.779248, 1.806339], [4.85662, 0.687076, 1.640807], [-0.086446, 6.597063, 2.941844], [6.091702, 2.500105, 2.747223], [4.855494, 0.804926, 4.11463], [-0.087685, 4.345214, 3.879401], [1.175215, 8.329085, 13.218626], [6.07331, 4.849128, 13.303579], [4.870457, 2.972569, 12.066133], [4.86774, 6.568747, 12.053739], [6.115579, 4.811031, 10.861581], [-1.316282, 8.326526, 10.860912], [-0.080038, 6.615858, 9.62268], [6.097402, 2.599489, 9.883652], [-1.31538, 8.408996, 8.450031], [4.865421, 4.387347, 8.722709], [6.099953, 2.670113, 7.47321], [6.096318, 6.189273, 7.507107], [-0.083187, 4.449769, 6.294123], [-0.083007, 8.033345, 6.286055], [6.092373, 6.168163, 5.060108], [6.087128, 2.640175, 5.146602]]}, "relaxed_by_dft_angstrom": {"symbols": ["Co", "Co", "Co", "Co", "Co", "Co", "Co", "Co", "Co", "Co", "Co", "Co", "Co", "Co", "Co", "Co", "Co", "Ti", "Co", "Co", "Co", "Co", "Co", "Co", "Co", "Co", "Co", "Co", "Co", "Co", "Co", "Co", "Co", "Co", "Co", "Co", "Co", "Co", "Co", "Co", "Co", "Co", "Co", "Co", "Co", "Co", "Co", "Co", "Co", "Co", "Co", "Co", "Co", "Co", "Co", "Co", "Co", "Co", "Co", "Co", "Co", "Co", "Co", "Co", "Co", "Co", "Co", "Co", "Co", "Co", "Co", "Co", "Co", "Co", "Co", "Co", "Co", "Co", "Co", "Co", "Co", "Co", "Co", "Co", "Co", "Co", "Co", "Co", "Co", "Co", "Co", "Co", "Co", "Co", "Co", "Co"], "cell": [[7.4136, 0.0, 0.0], [-1.2356, 7.573413, 0.0], [-1.215007, 3.408036, 18.323157]], "positions": [[-0.093942, 6.693883, 14.50665], [2.380944, 10.213736, 14.238288], [1.178536, 8.495537, 15.641151], [-0.087633, 4.387538, 15.486296], [2.410467, 10.306968, 16.738158], [1.169114, 6.210285, 16.544529], [-0.065171, 4.551052, 17.896592], [-0.066059, 8.032572, 17.689074], [2.384449, 2.966025, 0.678198], [2.384423, 6.449351, 0.497343], [1.149704, 4.779999, 1.805953], [-0.088565, 0.688395, 1.645035], [2.385901, 6.600309, 2.938803], [1.150273, 2.50265, 2.745544], [-0.086158, 0.808629, 4.113163], [2.382794, 4.349696, 3.878675], [3.647735, 8.382476, 13.214115], [1.168957, 4.784403, 13.288451], [-0.081755, 2.893304, 12.018052], [-0.098442, 6.590968, 12.028381], [1.158777, 4.820746, 10.761465], [1.154519, 8.303633, 10.852677], [2.395988, 6.613349, 9.618309], [1.158767, 2.592731, 9.888259], [1.159241, 8.411595, 8.44498], [-0.086768, 4.380424, 8.69661], [1.161202, 2.674901, 7.471418], [1.15658, 6.193969, 7.502478], [2.389079, 4.454555, 6.290514], [2.388467, 8.038728, 6.286132], [1.150277, 6.176685, 5.059585], [1.144701, 2.647621, 5.140854], [2.436287, 6.687917, 14.505451], [4.895901, 10.224268, 14.242207], [3.643256, 8.517288, 15.612672], [2.426466, 4.386948, 15.486995], [4.871695, 10.313218, 16.740693], [3.644404, 6.229079, 16.575004], [2.406409, 4.552094, 17.895274], [2.406397, 8.031504, 17.695688], [4.857865, 2.95884, 0.694103], [4.854427, 6.452893, 0.500588], [3.620356, 4.781426, 1.803791], [2.384926, 0.684737, 1.649656], [4.856202, 6.599048, 2.941225], [3.619071, 2.503749, 2.745975], [2.38462, 0.80819, 4.116107], [4.854359, 4.349533, 3.881811], [-1.310216, 8.353329, 13.20853], [3.678072, 4.839578, 13.303682], [2.406249, 2.869453, 12.026598], [2.430765, 6.594269, 12.029784], [3.607364, 4.789955, 10.875654], [3.629305, 8.342913, 10.868], [4.858807, 6.596591, 9.639346], [3.632385, 2.586477, 9.872252], [3.63295, 8.405317, 8.450576], [2.404587, 4.383001, 8.697224], [3.636989, 2.671686, 7.469322], [3.628713, 6.195527, 7.499083], [4.859517, 4.454361, 6.299397], [4.859554, 8.041508, 6.281626], [3.621297, 6.17583, 5.060232], [3.616141, 2.648233, 5.140076], [4.874192, 6.66811, 14.495754], [-0.062089, 10.114006, 14.299973], [-1.315893, 8.496408, 15.634189], [4.87325, 4.406739, 15.43813], [-0.066604, 10.317274, 16.733304], [-1.305941, 6.218222, 16.578663], [4.875562, 4.549171, 17.881005], [4.873534, 8.038748, 17.696722], [-0.088373, 2.963712, 0.688728], [-0.087168, 6.449732, 0.499503], [6.090813, 4.78313, 1.805482], [4.856382, 0.687402, 1.646279], [-0.086226, 6.601064, 2.93878], [6.091926, 2.502874, 2.751951], [4.855048, 0.809949, 4.112607], [-0.0866, 4.350429, 3.878627], [1.176495, 8.309691, 13.226627], [6.072123, 4.848045, 13.302704], [4.870986, 2.968898, 12.058942], [4.864791, 6.566239, 12.054144], [6.120523, 4.798837, 10.872138], [-1.320566, 8.310995, 10.845388], [-0.079876, 6.609722, 9.611973], [6.093943, 2.591374, 9.87252], [-1.315573, 8.408944, 8.445808], [4.86634, 4.390751, 8.720498], [6.101557, 2.671635, 7.4692], [6.097017, 6.195702, 7.499786], [-0.082811, 4.45525, 6.290123], [-0.082523, 8.038373, 6.283203], [6.091666, 6.175596, 5.060703], [6.087325, 2.648472, 5.142459]]}}, {"cell": "(10-13) twin boundary with one Ti", "site": "in place of one Co, 0.1 Å from site 1, with like sites only 2.33 Å apart, 11 neighbours at 2.39–2.59 Å and the next at 3.30, -0.7 µB", "energy_from_the_grain_eV": -0.085, "dft_version": "0.2.0", "k_mesh": [5, 4, 2], "energy_eV": -489997.2741802652, "stress_GPa": [[0.5279, -0.0327, 0.0235], [-0.0327, -1.317, 0.4969], [0.0235, 0.4969, -2.2138]], "total_site_moment_bohr_magnetons": 178.68, "start_made_by": "relaxation in the learned potential PET-OMat", "start_angstrom": {"symbols": ["Co", "Co", "Co", "Co", "Co", "Co", "Co", "Co", "Co", "Co", "Co", "Co", "Co", "Co", "Co", "Co", "Co", "Co", "Co", "Co", "Co", "Co", "Co", "Co", "Co", "Co", "Co", "Co", "Co", "Co", "Co", "Co", "Co", "Co", "Co", "Co", "Co", "Co", "Co", "Co", "Co", "Co", "Co", "Co", "Co", "Co", "Co", "Co", "Co", "Co", "Co", "Co", "Co", "Co", "Co", "Co", "Co", "Co", "Co", "Co", "Co", "Co", "Co", "Ti", "Co", "Co", "Co", "Co", "Co", "Co", "Co", "Co", "Co", "Co", "Co", "Co", "Co", "Co", "Co", "Co", "Co", "Co", "Co", "Co", "Co", "Co", "Co", "Co", "Co", "Co", "Co", "Co", "Co", "Co", "Co", "Co"], "cell": [[7.4136, 0.0, 0.0], [-1.2356, 7.573413, 0.0], [-1.215007, 3.408036, 18.323157]], "positions": [[-0.066036, 6.656611, 14.478873], [2.403928, 10.195283, 14.246481], [1.169064, 8.499516, 15.614203], [-0.06758, 4.402259, 15.417828], [2.40461, 10.310815, 16.721757], [1.169021, 6.219247, 16.554367], [-0.06649, 4.548137, 17.864685], [-0.06743, 8.037163, 17.672074], [2.383095, 2.958798, 0.670921], [2.385326, 6.446906, 0.481201], [1.148894, 4.776407, 1.785542], [-0.087199, 0.692801, 1.626034], [2.385282, 6.59556, 2.928935], [1.160909, 2.500654, 2.744023], [-0.085853, 0.799249, 4.097387], [2.371545, 4.36314, 3.865481], [3.642953, 8.359971, 13.215681], [1.165461, 4.833104, 13.299854], [-0.072844, 2.966008, 12.06585], [-0.073338, 6.55277, 12.060825], [1.155915, 4.812891, 10.850691], [1.149009, 8.330529, 10.885482], [2.39287, 6.62566, 9.653416], [1.15869, 2.593797, 9.891716], [1.158251, 8.404292, 8.462436], [-0.079895, 4.371474, 8.708926], [1.184686, 2.67125, 7.452471], [1.140779, 6.183279, 7.532188], [2.366901, 4.483956, 6.334103], [2.392341, 7.937728, 6.328712], [1.146991, 6.158868, 5.056601], [1.092739, 2.657865, 5.122314], [2.405295, 6.655487, 14.480504], [4.876179, 10.195006, 14.245153], [3.639375, 8.499276, 15.61505], [2.403116, 4.401785, 15.418058], [4.875511, 10.310143, 16.720902], [3.640405, 6.218757, 16.554626], [2.405398, 4.547015, 17.864703], [2.404381, 8.037724, 17.675752], [4.856921, 2.958154, 0.670495], [4.854611, 6.448213, 0.480706], [3.620333, 4.767784, 1.803434], [2.385211, 0.685284, 1.620121], [4.858553, 6.590792, 2.925533], [3.621124, 2.492841, 2.724123], [2.361413, 0.768083, 4.084638], [4.870006, 4.363433, 3.866747], [-1.299265, 8.361675, 13.208129], [3.637996, 4.833189, 13.302218], [2.394214, 2.970799, 12.077727], [2.396927, 6.552535, 12.064275], [3.632312, 4.822221, 10.858969], [3.629069, 8.332982, 10.890598], [4.866251, 6.628232, 9.650081], [3.629806, 2.597456, 9.949502], [3.627888, 8.403713, 8.462961], [2.388143, 4.400537, 8.741773], [3.632098, 2.693469, 7.5947], [3.637593, 6.178867, 7.532724], [4.886966, 4.481502, 6.330485], [4.83797, 8.050369, 6.273082], [3.624444, 6.128606, 5.056504], [3.615825, 2.568572, 5.237363], [4.877444, 6.656322, 14.480065], [-0.068347, 10.195, 14.245192], [-1.302419, 8.49968, 15.611349], [4.875431, 4.402317, 15.418121], [-0.066527, 10.310335, 16.721797], [-1.301987, 6.219376, 16.556089], [4.877181, 4.546824, 17.8653], [4.876202, 8.036966, 17.671996], [-0.0865, 2.957758, 0.678617], [-0.088611, 6.45035, 0.478514], [6.090808, 4.773659, 1.783882], [4.85567, 0.684028, 1.62212], [-0.088045, 6.593355, 2.922016], [6.078089, 2.499081, 2.74562], [4.879902, 0.757872, 4.091511], [-0.089689, 4.369014, 3.858271], [1.172249, 8.360768, 13.21315], [6.110032, 4.833041, 13.300036], [4.873586, 2.970936, 12.078461], [4.872894, 6.553241, 12.063229], [6.105486, 4.812114, 10.851173], [-1.313996, 8.334847, 10.87612], [-0.082785, 6.613869, 9.645156], [6.099658, 2.591566, 9.892282], [-1.312633, 8.424084, 8.450942], [4.875786, 4.401295, 8.739568], [6.077066, 2.666431, 7.45158], [6.102481, 6.21182, 7.513515], [-0.086032, 4.458023, 6.295289], [-0.062111, 8.060342, 6.272858], [6.095591, 6.18307, 5.061403], [6.14021, 2.653115, 5.12236]]}, "relaxed_by_dft_angstrom": {"symbols": ["Co", "Co", "Co", "Co", "Co", "Co", "Co", "Co", "Co", "Co", "Co", "Co", "Co", "Co", "Co", "Co", "Co", "Co", "Co", "Co", "Co", "Co", "Co", "Co", "Co", "Co", "Co", "Co", "Co", "Co", "Co", "Co", "Co", "Co", "Co", "Co", "Co", "Co", "Co", "Co", "Co", "Co", "Co", "Co", "Co", "Co", "Co", "Co", "Co", "Co", "Co", "Co", "Co", "Co", "Co", "Co", "Co", "Co", "Co", "Co", "Co", "Co", "Co", "Ti", "Co", "Co", "Co", "Co", "Co", "Co", "Co", "Co", "Co", "Co", "Co", "Co", "Co", "Co", "Co", "Co", "Co", "Co", "Co", "Co", "Co", "Co", "Co", "Co", "Co", "Co", "Co", "Co", "Co", "Co", "Co", "Co"], "cell": [[7.4136, 0.0, 0.0], [-1.2356, 7.573413, 0.0], [-1.215007, 3.408036, 18.323157]], "positions": [[-0.066561, 6.649976, 14.480287], [2.403931, 10.190167, 14.245844], [1.169023, 8.493801, 15.61415], [-0.068055, 4.398367, 15.420436], [2.404966, 10.308233, 16.717851], [1.169512, 6.215589, 16.555231], [-0.067097, 4.54816, 17.863008], [-0.06866, 8.037648, 17.668623], [2.38156, 2.956364, 0.666967], [2.384806, 6.446933, 0.476521], [1.14794, 4.778946, 1.781651], [-0.08815, 0.697409, 1.627107], [2.38421, 6.590661, 2.925058], [1.164336, 2.507218, 2.74464], [-0.085186, 0.802386, 4.095947], [2.368774, 4.374591, 3.856151], [3.64278, 8.350994, 13.21905], [1.165695, 4.824834, 13.297744], [-0.072986, 2.959284, 12.067961], [-0.074215, 6.547507, 12.064181], [1.15677, 4.803724, 10.85698], [1.144473, 8.321936, 10.883828], [2.393853, 6.621909, 9.652238], [1.158163, 2.592048, 9.897155], [1.159435, 8.407591, 8.461621], [-0.081918, 4.371799, 8.713585], [1.180107, 2.675015, 7.453225], [1.137158, 6.190599, 7.53454], [2.360079, 4.492583, 6.339899], [2.393646, 7.922332, 6.338504], [1.149005, 6.174533, 5.057745], [1.085758, 2.675378, 5.119957], [2.404987, 6.648753, 14.479611], [4.875256, 10.189454, 14.246265], [3.63867, 8.493362, 15.614439], [2.402463, 4.397061, 15.418331], [4.876074, 10.307239, 16.718544], [3.638738, 6.215564, 16.553866], [2.40554, 4.545086, 17.864827], [2.404575, 8.036714, 17.674961], [4.859494, 2.955663, 0.665243], [4.855511, 6.449332, 0.479666], [3.620074, 4.763896, 1.805532], [2.386077, 0.683404, 1.624259], [4.860683, 6.590807, 2.924109], [3.622251, 2.503702, 2.699792], [2.357267, 0.771955, 4.080956], [4.874149, 4.380096, 3.857404], [-1.299304, 8.354584, 13.209013], [3.63832, 4.823396, 13.302258], [2.394306, 2.963668, 12.078433], [2.396152, 6.547347, 12.063021], [3.631741, 4.815582, 10.861582], [3.629054, 8.32431, 10.888475], [4.865586, 6.626758, 9.653623], [3.628648, 2.594016, 9.962304], [3.62961, 8.407699, 8.462749], [2.389607, 4.401032, 8.743611], [3.632937, 2.703872, 7.614594], [3.639617, 6.184337, 7.536064], [4.895603, 4.486535, 6.335143], [4.835859, 8.063529, 6.267852], [3.622324, 6.137625, 5.056313], [3.617371, 2.581769, 5.226604], [4.877184, 6.650207, 14.481442], [-0.067809, 10.189428, 14.245935], [-1.302449, 8.496481, 15.607456], [4.87526, 4.399222, 15.418363], [-0.06692, 10.308239, 16.720604], [-1.302817, 6.215553, 16.55859], [4.877223, 4.544765, 17.864352], [4.87648, 8.038504, 17.667175], [-0.087265, 2.957213, 0.677019], [-0.08963, 6.450954, 0.481112], [6.093358, 4.772717, 1.779106], [4.854842, 0.682903, 1.623062], [-0.088189, 6.596549, 2.914142], [6.073437, 2.502927, 2.747501], [4.882844, 0.759854, 4.090812], [-0.09029, 4.38185, 3.863048], [1.172834, 8.352452, 13.216719], [6.111014, 4.825077, 13.297871], [4.87509, 2.964415, 12.080717], [4.873876, 6.547454, 12.066062], [6.103357, 4.805002, 10.858093], [-1.313791, 8.330675, 10.871988], [-0.083338, 6.606736, 9.646726], [6.097045, 2.591467, 9.898111], [-1.312448, 8.424274, 8.45311], [4.87377, 4.402753, 8.740993], [6.083912, 2.668983, 7.449822], [6.103945, 6.220583, 7.510083], [-0.085414, 4.467274, 6.297476], [-0.058185, 8.07387, 6.267661], [6.094728, 6.198989, 5.068632], [6.150703, 2.666957, 5.119363]]}}, {"cell": "clean Σ7(0001) twist boundary", "dft_version": "0.2.0", "k_mesh": [5, 5, 2], "energy_eV": -431046.17620130535, "stress_GPa": [[-1.3442, -0.006, 0.0108], [-0.006, -1.329, -0.0313], [0.0108, -0.0313, -3.2466]], "total_site_moment_bohr_magnetons": 160.09, "start_made_by": "relaxation in the learned potential PET-OMat", "start_angstrom": {"symbols": ["Co", "Co", "Co", "Co", "Co", "Co", "Co", "Co", "Co", "Co", "Co", "Co", "Co", "Co", "Co", "Co", "Co", "Co", "Co", "Co", "Co", "Co", "Co", "Co", "Co", "Co", "Co", "Co", "Co", "Co", "Co", "Co", "Co", "Co", "Co", "Co", "Co", "Co", "Co", "Co", "Co", "Co", "Co", "Co", "Co", "Co", "Co", "Co", "Co", "Co", "Co", "Co", "Co", "Co", "Co", "Co", "Co", "Co", "Co", "Co", "Co", "Co", "Co", "Co", "Co", "Co", "Co", "Co", "Co", "Co", "Co", "Co", "Co", "Co", "Co", "Co", "Co", "Co", "Co", "Co", "Co", "Co", "Co", "Co"], "cell": [[6.178, 2.140122, 0.0], [1.2356, 6.420366, 0.0], [1.2356, -3.56687, 24.167073]], "positions": [[3.109958, 3.232717, 21.205928], [8.099019, 4.728176, 19.216501], [3.102737, -1.06841, 21.168282], [1.842533, -1.735277, 19.167559], [4.30839, 1.082923, 21.205928], [3.066512, 0.329176, 19.167559], [5.570951, 3.195693, 21.205928], [4.329766, 2.503778, 19.193029], [5.565366, -1.063092, 21.180393], [5.607125, 4.547676, 19.216501], [6.792076, 1.072266, 21.168282], [5.461155, 0.375604, 19.216501], [8.036886, 3.227232, 21.168282], [6.844653, 2.497068, 19.167559], [0.62075, 0.366037, 1.018913], [8.038783, 4.641519, 23.182431], [1.853599, 2.504658, 1.017459], [1.856845, -1.771724, 23.183884], [3.093213, 4.64079, 1.018913], [3.09092, 0.359794, 23.183884], [4.332936, 6.784751, 1.018913], [4.329766, 2.503778, 23.198662], [4.329766, 2.503778, 1.002681], [4.326596, -1.777195, 23.182431], [5.568612, 4.647761, 1.017459], [5.56632, 0.366766, 23.182431], [6.802687, 6.77928, 1.017459], [6.805933, 2.502897, 23.183884], [0.560513, 0.27938, 4.984842], [5.549575, 1.774838, 2.995415], [1.814879, 2.510487, 5.033784], [0.622646, 1.780323, 3.033061], [3.198378, 4.631952, 4.984842], [1.867456, 3.935289, 3.033061], [3.052408, 0.459879, 4.984842], [3.094166, 6.070648, 3.02095], [4.329766, 2.503778, 5.008314], [3.088582, 1.811862, 2.995415], [5.593021, 4.678379, 5.033784], [4.351142, 3.924633, 2.995415], [6.816999, 6.742833, 5.033784], [5.556796, 6.075965, 3.033061], [1.35106, -1.677017, 15.078952], [6.196111, 0.234161, 17.068379], [4.862754, 3.838095, 15.116598], [3.460077, 3.582513, 17.117321], [7.140845, 2.893567, 15.078952], [5.698824, 2.717583, 17.117321], [3.261794, -0.125582, 15.078952], [1.858566, -0.349718, 17.091851], [6.800966, 5.357274, 15.104486], [4.126539, -1.165478, 17.068379], [2.90772, 2.2982, 15.116598], [7.609048, 4.162406, 17.068379], [5.218825, 1.375039, 15.116598], [3.830398, 1.211237, 17.117321], [2.564355, 4.742569, 11.098894], [6.095178, 0.264987, 13.102449], [4.855951, 3.824851, 11.100347], [3.448776, 3.620003, 13.100996], [7.151322, 2.913273, 11.098894], [5.736941, 2.708625, 13.100996], [3.273622, -0.144509, 11.098894], [1.858566, -0.349718, 13.086218], [6.800966, 5.357274, 11.115126], [5.38591, 5.152064, 13.102449], [2.922591, 2.298931, 11.100347], [1.508211, 2.094282, 13.102449], [5.210756, 1.387552, 11.100347], [3.803581, 1.182705, 13.100996], [2.463421, 4.773394, 7.132964], [7.308473, 6.684573, 9.122391], [4.829134, 3.796319, 7.084023], [3.440708, 3.632517, 9.084745], [1.050484, 0.84515, 7.132964], [5.751812, 2.709356, 9.084745], [4.532993, 6.173033, 7.132964], [1.858566, -0.349718, 9.096857], [6.800966, 5.357274, 7.109492], [5.397738, 5.133138, 9.122391], [2.960709, 2.289972, 7.084023], [1.518688, 2.113989, 9.122391], [5.199456, 1.425042, 7.084023], [3.796779, 1.169461, 9.084745]]}, "relaxed_by_dft_angstrom": {"symbols": ["Co", "Co", "Co", "Co", "Co", "Co", "Co", "Co", "Co", "Co", "Co", "Co", "Co", "Co", "Co", "Co", "Co", "Co", "Co", "Co", "Co", "Co", "Co", "Co", "Co", "Co", "Co", "Co", "Co", "Co", "Co", "Co", "Co", "Co", "Co", "Co", "Co", "Co", "Co", "Co", "Co", "Co", "Co", "Co", "Co", "Co", "Co", "Co", "Co", "Co", "Co", "Co", "Co", "Co", "Co", "Co", "Co", "Co", "Co", "Co", "Co", "Co", "Co", "Co", "Co", "Co", "Co", "Co", "Co", "Co", "Co", "Co", "Co", "Co", "Co", "Co", "Co", "Co", "Co", "Co", "Co", "Co", "Co", "Co"], "cell": [[6.178, 2.140122, 0.0], [1.2356, 6.420366, 0.0], [1.2356, -3.56687, 24.167073]], "positions": [[3.113488, 3.237392, 21.178122], [8.104955, 4.732617, 19.207993], [3.109112, -1.064983, 21.14821], [1.845696, -1.74068, 19.164713], [4.302576, 1.083643, 21.178122], [3.06961, 0.334617, 19.164713], [5.573234, 3.190298, 21.178122], [4.329766, 2.503778, 19.206269], [5.565366, -1.063092, 21.175832], [5.608003, 4.540315, 19.207993], [6.791856, 1.065032, 21.14821], [5.454341, 0.378523, 19.207993], [8.030731, 3.231041, 21.14821], [6.838393, 2.497031, 19.164713], [0.619379, 0.366729, 1.002921], [8.040153, 4.640826, 23.198422], [1.853692, 2.502887, 0.995248], [1.855358, -1.77269, 23.206095], [3.093298, 4.639257, 1.002921], [3.0925, 0.358989, 23.206095], [4.334221, 6.785591, 1.002921], [4.329766, 2.503778, 23.218346], [4.329766, 2.503778, 0.982997], [4.325311, -1.778036, 23.198422], [5.567032, 4.648567, 0.995248], [5.566234, 0.368299, 23.198422], [6.804175, 6.780246, 0.995248], [6.805841, 2.504668, 23.206095], [0.554578, 0.274939, 4.99335], [5.546044, 1.770163, 3.023222], [1.821139, 2.510525, 5.03663], [0.628802, 1.776515, 3.053133], [3.205192, 4.629032, 4.99335], [1.867677, 3.942524, 3.053133], [3.051529, 0.467241, 4.99335], [3.094166, 6.070648, 3.025511], [4.329766, 2.503778, 4.995074], [3.086298, 1.817257, 3.023222], [5.589923, 4.672939, 5.03663], [4.356956, 3.923913, 3.023222], [6.813837, 6.748235, 5.03663], [5.55042, 6.072539, 3.053133], [1.356725, -1.678507, 15.106758], [6.203522, 0.234343, 17.076887], [4.869883, 3.839346, 15.13667], [3.459219, 3.588715, 17.120167], [7.136722, 2.889405, 15.106758], [5.704623, 2.715225, 17.120167], [3.260251, -0.119931, 15.106758], [1.858566, -0.349718, 17.078611], [6.800966, 5.357274, 15.109048], [4.122676, -1.15915, 17.076887], [2.903072, 2.303748, 15.13667], [7.6055, 4.155896, 17.076887], [5.216344, 1.368239, 15.13667], [3.825457, 1.207394, 17.120167], [2.563706, 4.741177, 11.114885], [6.095826, 0.266379, 13.086458], [4.854928, 3.8263, 11.122559], [3.44701, 3.619842, 13.078785], [7.15044, 2.914531, 11.114885], [5.737685, 2.710235, 13.078785], [3.275152, -0.144374, 11.114885], [1.858566, -0.349718, 13.066533], [6.800966, 5.357274, 11.13481], [5.384381, 5.15193, 13.086458], [2.921848, 2.29732, 11.122559], [1.509092, 2.093025, 13.086458], [5.212523, 1.387713, 11.122559], [3.804604, 1.181256, 13.078785], [2.45601, 4.773212, 7.124457], [7.302807, 6.686062, 9.094585], [4.834076, 3.800162, 7.081176], [3.443188, 3.639317, 9.064674], [1.054032, 0.851659, 7.124457], [5.756461, 2.703808, 9.064674], [4.536856, 6.166706, 7.124457], [1.858566, -0.349718, 9.092295], [6.800966, 5.357274, 7.122733], [5.399281, 5.127486, 9.094585], [2.95491, 2.292331, 7.081176], [1.52281, 2.118151, 9.094585], [5.200313, 1.418841, 7.081176], [3.78965, 1.168209, 9.064674]]}}, {"cell": "Σ7(0001) twist boundary with one Ti", "site": "in place of one Co, 0.5 Å from site 1, with like sites only 2.26 Å apart, 16 neighbours at 2.27–3.05 Å and the next at 3.60, -0.7 µB", "energy_from_the_grain_eV": -0.238, "dft_version": "0.2.0", "k_mesh": [5, 5, 2], "energy_eV": -428419.49540541647, "stress_GPa": [[-2.0226, 0.0014, 0.0302], [0.0014, -2.0112, -0.0006], [0.0302, -0.0006, -4.4025]], "total_site_moment_bohr_magnetons": 155.89, "start_made_by": "relaxation in the learned potential PET-OMat", "start_angstrom": {"symbols": ["Co", "Co", "Co", "Co", "Co", "Co", "Co", "Co", "Co", "Co", "Co", "Co", "Co", "Co", "Co", "Co", "Co", "Co", "Co", "Co", "Co", "Co", "Co", "Co", "Co", "Co", "Co", "Co", "Ti", "Co", "Co", "Co", "Co", "Co", "Co", "Co", "Co", "Co", "Co", "Co", "Co", "Co", "Co", "Co", "Co", "Co", "Co", "Co", "Co", "Co", "Co", "Co", "Co", "Co", "Co", "Co", "Co", "Co", "Co", "Co", "Co", "Co", "Co", "Co", "Co", "Co", "Co", "Co", "Co", "Co", "Co", "Co", "Co", "Co", "Co", "Co", "Co", "Co", "Co", "Co", "Co", "Co", "Co", "Co"], "cell": [[6.178, 2.140122, 0.0], [1.2356, 6.420366, 0.0], [1.2356, -3.56687, 24.167073]], "positions": [[3.276505, 3.426429, 21.17214], [8.23771, 4.888091, 19.170526], [3.292181, -0.875046, 21.166331], [2.062778, -1.609042, 19.17619], [4.479038, 1.281234, 21.158597], [3.207004, 0.49236, 19.217319], [5.740023, 3.402595, 21.148804], [4.469936, 2.70501, 19.192275], [5.755064, -0.837386, 21.181845], [5.850031, 4.821999, 19.211655], [6.994691, 1.275707, 21.156538], [5.701446, 0.671662, 19.211655], [8.200514, 3.438018, 21.156538], [6.973511, 2.70834, 19.167425], [0.800403, 0.568951, 1.006622], [8.219039, 4.847601, 23.198235], [2.034704, 2.710659, 0.977357], [2.034559, -1.574713, 23.204454], [3.277947, 4.847338, 0.983576], [3.270834, 0.565568, 23.196077], [4.510436, 6.989977, 0.984713], [4.507607, 2.710473, 23.201927], [4.506449, 2.703964, 0.979884], [4.510781, -1.574982, 23.189858], [5.741861, 4.849551, 0.978494], [5.744314, 0.573954, 23.189858], [6.981416, 6.988834, 0.978494], [6.979681, 2.710151, 23.195732], [0.795839, 0.563817, 5.199996], [5.730316, 1.978906, 3.025935], [2.029083, 2.787096, 4.981827], [0.803199, 2.005853, 3.0182], [3.3552, 4.81885, 4.987492], [2.054171, 4.171614, 3.00572], [3.340671, 0.624125, 4.997461], [3.288032, 6.27202, 3.002686], [4.447716, 2.65644, 4.965743], [3.237071, 2.000132, 3.013455], [5.664784, 4.878196, 4.991796], [4.53143, 4.105428, 3.013455], [6.984325, 6.910384, 4.991796], [5.737797, 6.271824, 3.009853], [1.173167, -1.87091, 15.1487], [5.962436, -0.042688, 17.086098], [4.692949, 3.611743, 15.140967], [3.27212, 3.427959, 17.128877], [6.975652, 2.704219, 15.118552], [5.60898, 2.484492, 17.118819], [3.092561, -0.319487, 15.138457], [1.681917, -0.513144, 17.102735], [6.607312, 5.140297, 15.11521], [3.870033, -1.442573, 17.086098], [2.725353, 2.109377, 15.140967], [7.472675, 4.004799, 17.124484], [5.057422, 1.16306, 15.130724], [3.691854, 1.052583, 17.080433], [2.380466, 4.522012, 11.138433], [5.924493, 0.057804, 13.109489], [4.671937, 3.644751, 11.144654], [3.271209, 3.421594, 13.101493], [6.978892, 2.709638, 11.14415], [5.564801, 2.508508, 13.088022], [3.10782, -0.346617, 11.145478], [1.68412, -0.557047, 13.090549], [6.619938, 5.161656, 11.149171], [5.209537, 4.948692, 13.109489], [2.764103, 2.096948, 11.144654], [1.336024, 1.893789, 13.094242], [5.036858, 1.170277, 11.151699], [3.627432, 0.978333, 13.103269], [2.332233, 4.550327, 7.058056], [7.137028, 6.50481, 9.06891], [4.722113, 3.669505, 7.06372], [3.275455, 3.428556, 9.04445], [0.805323, 0.574768, 7.426917], [5.513362, 2.496796, 9.166049], [4.295705, 6.012555, 7.066385], [1.715736, -0.6027, 9.181562], [6.692359, 5.145679, 7.088134], [5.243973, 4.944409, 9.06891], [2.756309, 2.051454, 7.06372], [1.362994, 1.949416, 9.158315], [5.013572, 1.234619, 7.072049], [3.604667, 0.950751, 9.076644]]}, "relaxed_by_dft_angstrom": {"symbols": ["Co", "Co", "Co", "Co", "Co", "Co", "Co", "Co", "Co", "Co", "Co", "Co", "Co", "Co", "Co", "Co", "Co", "Co", "Co", "Co", "Co", "Co", "Co", "Co", "Co", "Co", "Co", "Co", "Ti", "Co", "Co", "Co", "Co", "Co", "Co", "Co", "Co", "Co", "Co", "Co", "Co", "Co", "Co", "Co", "Co", "Co", "Co", "Co", "Co", "Co", "Co", "Co", "Co", "Co", "Co", "Co", "Co", "Co", "Co", "Co", "Co", "Co", "Co", "Co", "Co", "Co", "Co", "Co", "Co", "Co", "Co", "Co", "Co", "Co", "Co", "Co", "Co", "Co", "Co", "Co", "Co", "Co", "Co", "Co"], "cell": [[6.178, 2.140122, 0.0], [1.2356, 6.420366, 0.0], [1.2356, -3.56687, 24.167073]], "positions": [[3.27069, 3.42025, 21.16725], [8.239885, 4.883061, 19.169282], [3.286644, -0.878391, 21.177383], [2.052184, -1.614359, 19.165998], [4.483332, 1.274413, 21.179207], [3.203715, 0.479851, 19.213867], [5.730036, 3.400224, 21.163336], [4.461347, 2.710327, 19.170094], [5.748751, -0.839143, 21.177641], [5.849841, 4.829217, 19.213697], [7.000099, 1.278719, 21.161854], [5.7003, 0.667312, 19.216013], [8.202711, 3.439135, 21.162041], [6.978726, 2.705537, 19.189866], [0.800233, 0.566986, 1.020774], [8.217826, 4.845347, 23.194677], [2.033867, 2.70998, 0.986088], [2.032462, -1.577539, 23.195023], [3.275139, 4.847178, 0.985325], [3.267154, 0.562093, 23.179772], [4.507823, 6.9851, 0.981989], [4.504644, 2.710595, 23.194975], [4.505459, 2.703264, 0.985531], [4.511058, -1.575045, 23.179849], [5.744184, 4.848385, 0.981901], [5.74054, 0.57093, 23.179801], [6.976236, 6.987498, 0.981932], [6.977558, 2.705972, 23.194504], [0.80451, 0.569502, 5.246072], [5.729259, 1.988267, 3.000549], [2.027538, 2.794571, 4.974451], [0.802793, 2.010976, 3.00172], [3.353073, 4.816846, 4.974053], [2.053599, 4.169933, 2.994416], [3.348576, 0.612276, 4.980249], [3.285889, 6.265132, 3.001541], [4.442725, 2.656675, 4.973996], [3.233144, 1.991255, 2.994973], [5.671209, 4.890879, 4.979157], [4.529516, 4.102328, 2.994226], [6.981888, 6.905147, 4.978606], [5.743972, 6.27477, 2.998649], [1.173689, -1.860229, 15.139188], [5.954619, -0.043459, 17.086305], [4.692062, 3.606337, 15.140723], [3.275744, 3.422852, 17.111385], [6.98148, 2.710802, 15.119358], [5.613182, 2.495019, 17.130301], [3.099465, -0.319997, 15.122358], [1.675636, -0.50524, 17.126236], [6.606727, 5.144295, 15.123911], [3.874985, -1.440674, 17.083775], [2.72508, 2.105849, 15.140317], [7.477667, 4.002874, 17.127048], [5.063425, 1.168452, 15.124386], [3.703783, 1.056332, 17.085945], [2.375712, 4.519297, 11.138503], [5.924584, 0.058863, 13.121879], [4.673309, 3.653135, 11.138059], [3.275157, 3.423867, 13.115765], [6.981138, 2.710076, 11.133891], [5.56263, 2.51252, 13.090678], [3.10624, -0.330438, 11.149988], [1.68427, -0.559586, 13.090662], [6.609474, 5.154451, 11.150215], [5.213396, 4.951631, 13.121894], [2.774376, 2.096922, 11.138148], [1.342, 1.89797, 13.090848], [5.050081, 1.165822, 11.149568], [3.628843, 0.981115, 13.121587], [2.334546, 4.557414, 7.047059], [7.138089, 6.522683, 9.07086], [4.725314, 3.664294, 7.048823], [3.273001, 3.422298, 9.020055], [0.800713, 0.567678, 7.520551], [5.47958, 2.497259, 9.196881], [4.291737, 6.016771, 7.057534], [1.734915, -0.624329, 9.196521], [6.692864, 5.146305, 7.057213], [5.260961, 4.945366, 9.070945], [2.756197, 2.040336, 7.04978], [1.368348, 1.973187, 9.197829], [5.010145, 1.240561, 7.057342], [3.597685, 0.938857, 9.071626]]}}, {"cell": "Σ7(0001) twist boundary with one Ti", "site": "in place of one Co, 0.1 Å from site 3, 12 neighbours at 2.45–2.60 Å and the next at 3.37, -0.7 µB", "energy_from_the_grain_eV": 0.052, "dft_version": "0.2.0", "k_mesh": [5, 5, 2], "energy_eV": -428419.2078210572, "stress_GPa": [[-2.3892, -0.0053, 0.0065], [-0.0053, -2.3763, -0.0209], [0.0065, -0.0209, -4.2534]], "total_site_moment_bohr_magnetons": 155.89, "start_made_by": "relaxation in the learned potential PET-OMat", "start_angstrom": {"symbols": ["Co", "Co", "Co", "Co", "Co", "Co", "Co", "Co", "Co", "Co", "Co", "Co", "Co", "Co", "Co", "Co", "Co", "Co", "Co", "Co", "Co", "Co", "Co", "Co", "Co", "Co", "Co", "Co", "Co", "Co", "Co", "Co", "Co", "Co", "Co", "Co", "Ti", "Co", "Co", "Co", "Co", "Co", "Co", "Co", "Co", "Co", "Co", "Co", "Co", "Co", "Co", "Co", "Co", "Co", "Co", "Co", "Co", "Co", "Co", "Co", "Co", "Co", "Co", "Co", "Co", "Co", "Co", "Co", "Co", "Co", "Co", "Co", "Co", "Co", "Co", "Co", "Co", "Co", "Co", "Co", "Co", "Co", "Co", "Co"], "cell": [[6.178, 2.140122, 0.0], [1.2356, 6.420366, 0.0], [1.2356, -3.56687, 24.167073]], "positions": [[3.115399, 3.237859, 21.172813], [8.107736, 4.734595, 19.207237], [3.111976, -1.064911, 21.14233], [1.848163, -1.739542, 19.164781], [4.305333, 1.084251, 21.172813], [3.071508, 0.33537, 19.164781], [5.575447, 3.191569, 21.172813], [4.33206, 2.504559, 19.206608], [5.56766, -1.062311, 21.17197], [5.611088, 4.540077, 19.207237], [6.79325, 1.065675, 21.14233], [5.455355, 0.379129, 19.207237], [8.033354, 3.232671, 21.14233], [6.840908, 2.497484, 19.164781], [0.624944, 0.377547, 0.98238], [8.041907, 4.640798, 23.19048], [1.848547, 2.504881, 0.979762], [1.85652, -1.771216, 23.192534], [3.085264, 4.637854, 0.98238], [3.094759, 0.358443, 23.192534], [4.343571, 6.77852, 0.98238], [4.33206, 2.504559, 23.206348], [4.33206, 2.504559, 0.978489], [4.327174, -1.776383, 23.19048], [5.574094, 4.655185, 0.979762], [5.569498, 0.369018, 23.19048], [6.809139, 6.77398, 0.979762], [6.8093, 2.506084, 23.192534], [0.604748, 0.277931, 4.97167], [5.577691, 1.75778, 2.971711], [1.786091, 2.484356, 5.070466], [0.605659, 1.776915, 3.067005], [3.181635, 4.670171, 4.97167], [1.88302, 3.921467, 3.067005], [3.031798, 0.425456, 4.97167], [3.09646, 6.071429, 2.984208], [4.33206, 2.504559, 4.990734], [3.062514, 1.799201, 2.971711], [5.587548, 4.719535, 5.070466], [4.355974, 3.956698, 2.971711], [6.858142, 6.730153, 5.070466], [5.565102, 6.095541, 3.067005], [1.359538, -1.677768, 15.117687], [6.207029, 0.234783, 17.082818], [4.87239, 3.840394, 15.14717], [3.461798, 3.58909, 17.125684], [7.138719, 2.889759, 15.117687], [5.706422, 2.715962, 17.125684], [3.262322, -0.118678, 15.117687], [1.86086, -0.348937, 17.084152], [6.80326, 5.358055, 15.120047], [4.124659, -1.157147, 17.082818], [2.905029, 2.304581, 15.14717], [7.606891, 4.155798, 17.082818], [5.218761, 1.368704, 15.14717], [3.82796, 1.208626, 17.125684], [2.566919, 4.74575, 11.135535], [6.099316, 0.266549, 13.102641], [4.858778, 3.828193, 11.147114], [3.449305, 3.620985, 13.094815], [7.155557, 2.91262, 11.135535], [5.740291, 2.710835, 13.094815], [3.273703, -0.144692, 11.135535], [1.86086, -0.348937, 13.084218], [6.80326, 5.358055, 11.155788], [5.386606, 5.154054, 13.102641], [2.922401, 2.298894, 11.147114], [1.510257, 2.093076, 13.102641], [5.215, 1.386592, 11.147114], [3.806585, 1.181859, 13.094815], [2.480932, 4.751497, 7.127559], [7.314018, 6.684809, 9.118684], [4.838194, 3.828638, 7.155991], [3.443752, 3.639587, 9.102624], [1.025529, 0.844093, 7.127559], [5.759178, 2.706343, 9.102624], [4.547319, 6.198333, 7.127559], [1.86086, -0.348937, 9.095371], [6.80326, 5.358055, 7.145896], [5.398877, 5.137007, 9.118684], [2.932307, 2.280846, 7.155991], [1.518884, 2.112227, 9.118684], [5.225679, 1.404195, 7.155991], [3.793251, 1.167748, 9.102624]]}, "relaxed_by_dft_angstrom": {"symbols": ["Co", "Co", "Co", "Co", "Co", "Co", "Co", "Co", "Co", "Co", "Co", "Co", "Co", "Co", "Co", "Co", "Co", "Co", "Co", "Co", "Co", "Co", "Co", "Co", "Co", "Co", "Co", "Co", "Co", "Co", "Co", "Co", "Co", "Co", "Co", "Co", "Ti", "Co", "Co", "Co", "Co", "Co", "Co", "Co", "Co", "Co", "Co", "Co", "Co", "Co", "Co", "Co", "Co", "Co", "Co", "Co", "Co", "Co", "Co", "Co", "Co", "Co", "Co", "Co", "Co", "Co", "Co", "Co", "Co", "Co", "Co", "Co", "Co", "Co", "Co", "Co", "Co", "Co", "Co", "Co", "Co", "Co", "Co", "Co"], "cell": [[6.178, 2.140122, 0.0], [1.2356, 6.420366, 0.0], [1.2356, -3.56687, 24.167073]], "positions": [[3.114569, 3.235502, 21.178715], [8.107274, 4.737879, 19.207195], [3.110532, -1.066005, 21.145736], [1.847503, -1.738922, 19.164359], [4.30779, 1.08471, 21.178715], [3.071301, 0.334489, 19.164359], [5.573821, 3.193466, 21.178715], [4.33206, 2.504559, 19.205862], [5.56766, -1.062311, 21.179423], [5.614164, 4.538834, 19.207195], [6.793024, 1.067472, 21.145736], [5.452741, 0.377087, 19.207195], [8.035023, 3.231967, 21.145736], [6.841775, 2.497746, 19.164359], [0.632559, 0.382272, 0.987164], [8.042482, 4.639515, 23.192819], [1.84706, 2.507401, 0.977196], [1.85448, -1.770978, 23.179183], [3.077365, 4.642085, 0.987164], [3.095574, 0.356559, 23.179183], [4.343856, 6.769565, 0.987164], [4.33206, 2.504559, 23.200099], [4.33206, 2.504559, 1.002772], [4.325774, -1.776238, 23.192819], [5.577021, 4.655212, 0.977196], [5.570323, 0.370158, 23.192819], [6.807699, 6.771431, 0.977196], [6.810526, 2.507732, 23.179183], [0.601457, 0.262492, 4.997034], [5.593695, 1.744572, 2.942633], [1.758018, 2.462065, 5.074444], [0.580757, 1.769707, 3.070183], [3.196649, 4.67504, 4.997034], [1.901712, 3.903506, 3.070183], [3.020074, 0.436024, 4.997034], [3.09646, 6.071429, 2.995811], [4.33206, 2.504559, 4.947333], [3.043074, 1.791945, 2.942633], [5.582279, 4.754993, 5.074444], [4.359411, 3.977161, 2.942633], [6.891483, 6.716987, 5.074444], [5.571311, 6.120709, 3.070183], [1.358479, -1.677334, 15.116083], [6.208305, 0.233525, 17.084119], [4.871287, 3.840128, 15.145881], [3.46209, 3.588324, 17.127466], [7.139624, 2.890459, 15.116083], [5.705613, 2.716093, 17.127466], [3.262477, -0.119813, 15.116083], [1.86086, -0.348937, 17.08703], [6.80326, 5.358055, 15.119346], [4.125111, -1.155414, 17.084119], [2.90581, 2.30376, 15.145881], [7.605164, 4.155323, 17.084119], [5.219083, 1.369791, 15.145881], [3.828477, 1.209261, 17.127466], [2.567083, 4.74407, 11.133545], [6.099247, 0.266507, 13.105021], [4.858684, 3.826422, 11.144963], [3.449125, 3.621014, 13.098428], [7.154022, 2.913319, 11.133545], [5.740405, 2.710976, 13.098428], [3.275075, -0.143711, 11.133545], [1.86086, -0.348937, 13.087109], [6.80326, 5.358055, 11.153911], [5.386677, 5.154015, 13.105021], [2.923981, 2.299698, 11.144963], [1.510256, 2.093156, 13.105021], [5.213514, 1.387558, 11.144963], [3.806649, 1.181688, 13.098428], [2.479509, 4.754979, 7.141902], [7.312802, 6.686304, 9.122428], [4.839177, 3.828737, 7.132527], [3.444773, 3.63371, 9.097827], [1.029256, 0.843583, 7.141902], [5.753577, 2.708397, 9.097827], [4.545015, 6.19536, 7.141902], [1.86086, -0.348937, 9.101581], [6.80326, 5.358055, 7.157465], [5.398191, 5.135208, 9.122428], [2.93173, 2.281646, 7.132527], [1.520786, 2.112532, 9.122428], [5.225273, 1.403295, 7.132527], [3.79783, 1.171571, 9.097827]]}}, {"cell": "Σ7(0001) twist boundary with one Ti", "site": "in place of one Co, 0.0 Å from site 6, with like sites only 2.42 Å apart, 12 neighbours at 2.49–2.57 Å and the next at 3.42, -0.8 µB", "energy_from_the_grain_eV": 0.113, "dft_version": "0.2.0", "k_mesh": [5, 5, 2], "energy_eV": -428419.1476818265, "stress_GPa": [[-2.3575, -0.0213, 0.0142], [-0.0213, -2.3905, -0.0996], [0.0142, -0.0996, -4.2362]], "total_site_moment_bohr_magnetons": 155.68, "start_made_by": "relaxation in the learned potential PET-OMat", "start_angstrom": {"symbols": ["Co", "Co", "Co", "Co", "Co", "Co", "Co", "Co", "Co", "Co", "Co", "Co", "Co", "Co", "Co", "Co", "Co", "Co", "Co", "Co", "Co", "Co", "Co", "Co", "Co", "Co", "Co", "Co", "Co", "Co", "Co", "Co", "Co", "Co", "Co", "Co", "Co", "Co", "Co", "Co", "Co", "Co", "Co", "Co", "Co", "Co", "Co", "Co", "Co", "Co", "Co", "Co", "Co", "Co", "Co", "Co", "Co", "Co", "Co", "Co", "Co", "Co", "Co", "Co", "Co", "Ti", "Co", "Co", "Co", "Co", "Co", "Co", "Co", "Co", "Co", "Co", "Co", "Co", "Co", "Co", "Co", "Co", "Co", "Co"], "cell": [[6.178, 2.140122, 0.0], [1.2356, 6.420366, 0.0], [1.2356, -3.56687, 24.167073]], "positions": [[3.109224, 3.243544, 21.194194], [8.094928, 4.742673, 19.232266], [3.104044, -1.057611, 21.163383], [1.840281, -1.735541, 19.18795], [4.297702, 1.089581, 21.192712], [3.06316, 0.3415, 19.179702], [5.568863, 3.197426, 21.193332], [4.325152, 2.508157, 19.227325], [5.558471, -1.056525, 21.191331], [5.597544, 4.545136, 19.225069], [6.785675, 1.070845, 21.164534], [5.448021, 0.383226, 19.223455], [8.027226, 3.237891, 21.165244], [6.835384, 2.503483, 19.190654], [0.615118, 0.372351, 1.008252], [8.034764, 4.646797, 23.209307], [1.849877, 2.508199, 1.001193], [1.850434, -1.766905, 23.216849], [3.089504, 4.645046, 1.008492], [3.087763, 0.364677, 23.217049], [4.330132, 6.791434, 1.008326], [4.324842, 2.50909, 23.228623], [4.325549, 2.509266, 0.988356], [4.319831, -1.772548, 23.208998], [5.563311, 4.654353, 1.000628], [5.560904, 0.373963, 23.209375], [6.800049, 6.785313, 1.000746], [6.80088, 2.510376, 23.216645], [0.54912, 0.278889, 4.987811], [5.541589, 1.773665, 3.022774], [1.818865, 2.515292, 5.03366], [0.624913, 1.781438, 3.054386], [3.203966, 4.63282, 4.985488], [1.863988, 3.94678, 3.052743], [3.045062, 0.471176, 4.993633], [3.090065, 6.075982, 3.025748], [4.327806, 2.507639, 4.990592], [3.082486, 1.821699, 3.024957], [5.587329, 4.677778, 5.033522], [4.35369, 3.92775, 3.02291], [6.810288, 6.750439, 5.030573], [5.545146, 6.077128, 3.054146], [1.387082, -1.671249, 15.111805], [6.220028, 0.234462, 17.103129], [4.866596, 3.809258, 15.196838], [3.462553, 3.583026, 17.154333], [7.125647, 2.902574, 15.11235], [5.715659, 2.699261, 17.145381], [3.246443, -0.093386, 15.166485], [1.863375, -0.35658, 17.102342], [6.841792, 5.357829, 15.169309], [4.13733, -1.170421, 17.085354], [2.913696, 2.304331, 15.163871], [7.626184, 4.135094, 17.109929], [5.223606, 1.342838, 15.140876], [3.845652, 1.202254, 17.145206], [2.594132, 4.747205, 11.120246], [6.137077, 0.277844, 13.09183], [4.852489, 3.791472, 11.073254], [3.422661, 3.59289, 13.084161], [7.141127, 2.924677, 11.120191], [5.743865, 2.668062, 13.084963], [3.264811, -0.123585, 11.067846], [1.836476, -0.332953, 13.071953], [6.841496, 5.358673, 11.08815], [5.391453, 5.145877, 13.095933], [2.930822, 2.293587, 11.106781], [1.553039, 2.073036, 13.09293], [5.219107, 1.360185, 11.12979], [3.80825, 1.215688, 13.085645], [2.463844, 4.771627, 7.112592], [7.314801, 6.689218, 9.081458], [4.843591, 3.797188, 7.075321], [3.443264, 3.639467, 9.046586], [1.0627, 0.849382, 7.111757], [5.767631, 2.696748, 9.051882], [4.546958, 6.164, 7.117407], [1.86118, -0.350891, 9.078364], [6.808264, 5.356563, 7.116802], [5.407414, 5.12617, 9.094286], [2.961843, 2.290004, 7.069334], [1.533154, 2.10797, 9.077137], [5.209087, 1.418489, 7.070293], [3.803895, 1.171439, 9.047267]]}, "relaxed_by_dft_angstrom": {"symbols": ["Co", "Co", "Co", "Co", "Co", "Co", "Co", "Co", "Co", "Co", "Co", "Co", "Co", "Co", "Co", "Co", "Co", "Co", "Co", "Co", "Co", "Co", "Co", "Co", "Co", "Co", "Co", "Co", "Co", "Co", "Co", "Co", "Co", "Co", "Co", "Co", "Co", "Co", "Co", "Co", "Co", "Co", "Co", "Co", "Co", "Co", "Co", "Co", "Co", "Co", "Co", "Co", "Co", "Co", "Co", "Co", "Co", "Co", "Co", "Co", "Co", "Co", "Co", "Co", "Co", "Ti", "Co", "Co", "Co", "Co", "Co", "Co", "Co", "Co", "Co", "Co", "Co", "Co", "Co", "Co", "Co", "Co", "Co", "Co"], "cell": [[6.178, 2.140122, 0.0], [1.2356, 6.420366, 0.0], [1.2356, -3.56687, 24.167073]], "positions": [[3.109502, 3.243616, 21.198876], [8.098181, 4.74491, 19.230922], [3.104402, -1.057371, 21.165863], [1.843788, -1.733079, 19.188139], [4.299063, 1.089893, 21.194541], [3.065855, 0.342347, 19.179132], [5.569585, 3.197869, 21.199475], [4.328081, 2.509416, 19.228282], [5.560212, -1.056129, 21.193028], [5.604014, 4.545276, 19.228573], [6.787523, 1.072004, 21.167754], [5.452122, 0.386767, 19.224776], [8.028775, 3.238299, 21.16792], [6.838018, 2.50393, 19.19078], [0.615246, 0.371692, 1.011083], [8.035206, 4.646547, 23.207446], [1.850084, 2.507574, 1.00522], [1.851966, -1.766622, 23.21422], [3.08951, 4.643831, 1.011078], [3.087768, 0.364513, 23.214408], [4.330901, 6.790266, 1.010715], [4.325092, 2.508849, 23.226084], [4.324838, 2.508108, 0.992671], [4.320421, -1.772731, 23.206526], [5.563443, 4.65314, 1.003858], [5.561758, 0.373524, 23.207888], [6.799736, 6.784004, 1.003951], [6.80167, 2.509662, 23.213756], [0.550577, 0.271102, 4.982676], [5.541851, 1.77199, 3.019262], [1.818284, 2.511714, 5.034426], [0.624124, 1.780212, 3.051999], [3.207287, 4.629301, 4.984557], [1.863957, 3.9438, 3.049648], [3.046761, 0.468336, 4.996606], [3.091304, 6.073036, 3.024256], [4.328509, 2.505099, 4.993014], [3.082362, 1.818143, 3.024056], [5.589196, 4.674033, 5.03729], [4.354534, 3.925395, 3.019574], [6.811202, 6.746323, 5.030765], [5.54592, 6.074653, 3.053433], [1.390879, -1.670654, 15.109127], [6.21916, 0.232221, 17.100997], [4.8693, 3.816085, 15.200419], [3.45722, 3.580218, 17.155579], [7.123884, 2.906356, 15.107388], [5.712228, 2.700084, 17.148563], [3.248441, -0.097736, 15.163907], [1.858963, -0.355526, 17.105641], [6.831894, 5.358992, 15.174439], [4.132165, -1.167028, 17.098979], [2.914898, 2.304118, 15.15545], [7.625057, 4.135058, 17.112108], [5.220572, 1.339851, 15.13282], [3.842935, 1.204796, 17.147953], [2.608985, 4.752466, 11.125367], [6.144121, 0.275037, 13.101605], [4.85141, 3.774877, 11.048759], [3.425511, 3.589759, 13.09457], [7.130418, 2.933284, 11.126276], [5.739946, 2.659313, 13.098971], [3.254151, -0.116734, 11.044428], [1.83052, -0.328343, 13.082804], [6.855279, 5.365021, 11.061635], [5.395554, 5.144356, 13.067528], [2.92972, 2.292148, 11.111837], [1.554846, 2.074, 13.103411], [5.217046, 1.346042, 11.1341], [3.80434, 1.213919, 13.09437], [2.457322, 4.779907, 7.103829], [7.315015, 6.692066, 9.080666], [4.838193, 3.799659, 7.079053], [3.437035, 3.641782, 9.044904], [1.060883, 0.856966, 7.101057], [5.768238, 2.697997, 9.048582], [4.545839, 6.165774, 7.124056], [1.855461, -0.348445, 9.073722], [6.805663, 5.360027, 7.119742], [5.406065, 5.130074, 9.113919], [2.961763, 2.29321, 7.067715], [1.534961, 2.106423, 9.074349], [5.208407, 1.423657, 7.062131], [3.806102, 1.178675, 9.047015]]}}], "run_times": ["r²SCAN lattice constants in the DFT code (2 atoms): 114 s on 16 vCPUs (AMD EPYC).", "r²SCAN equation of state in the DFT code (2 atoms): 35 s on 16 vCPUs (AMD EPYC).", "vibrations with the learned potential PET-OMat (96 atoms): 72 s on 16 vCPUs (AMD EPYC).", "search for sites, and vibrations, with the learned potential PET-OMat, 4 runs (80 to 96 atoms): 104 to 248 s each on 16 vCPUs (AMD EPYC, Intel Xeon).", "r²SCAN relaxation, 13 runs (80 to 96 atoms): 153 to 3,719 s each on 60 vCPUs (AMD EPYC, Intel Xeon).", "search for the boundary's structure with the learned potential PET-OMat, 3 runs (80 to 96 atoms): 78 to 117 s each on 16 vCPUs (Intel Xeon).", "r²SCAN relaxation (84 atoms): 2,105 s on 16 vCPUs (Intel Xeon)."]}